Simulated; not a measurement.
{"material": "Sr in Pd at 400 K", "family": "solutes at the grain boundaries of liners, plugs and other chip metals", "design": {"metal": "Pd", "solute": "Sr", "kelvin": 400}, "subject": "A solute's segregation to high-angle grain boundaries of a metal", "method": "The DFT code: r²SCAN with PAW at 420 eV and Gaussian smearing of 0.2 eV, extrapolated to none, with spin where the host is Co, and a starting spin on solutes that may keep one. One solute lies in a crystal of 96 to 128 atoms, or at one of three high-angle boundaries in a periodic bicrystal of 80 to 112. The learned potential PET-OMat (or PET-MAD, for Ti, and for O and F in Co, Mo and W) picks up to four sites at each, and DFT relaxes them. The boundaries' widths, the harmonic vibrations and the thermal expansion come from such a potential. White and Coghlan's isotherm combines the sites. Each energy is corrected, from DFT's stress, for the strain that the cell would release if the grain could swell or the boundary widen. The boundary's stiffness is the potential's.", "check_against_measurements": {"summary": "No usable free energy of one solute was found measured in any of these metals, so the checks are on others. On fourteen pairs in Cu, Ni, Al, Pt and Nb, the change between two solutes was 0.28 eV off, against 0.46 for predicting no change, and on ten in Fe it was 0.55 against 0.35, mostly since P and S were 1.1 and 0.7 eV too strong, with nearly every large change in the right direction. The measured values were about 0.6 of ours, so the error grows with the strength. Four pairs in hcp metals were checked, which is too few for a verdict. Ca and Y in Mg (−0.37 and −0.25 eV) were near the −0.32 and −0.27 that we derived from single boundaries' profiles (Mouhib 2024, whose own value from the peak is about −0.16, and Robson 2016). Co and Cr in Zr were too strong by 1.2 and 0.5 eV, against tracer diffusion's −0.07 and 0 (Corvalán Moya 2007), and the cause is unchecked. In an as-grown Ru film, which needn't be at equilibrium, one impurity that segregates in our calculation wasn't enriched at the boundaries (Wang and co-workers). Nothing checks the deepest site or the added volume, and the clean boundaries' energies, which the reports print, failed a check against hot metals, by threefold in W and Mo.", "properties": {"free energy of segregation to the boundaries": {"bar": "unchecked", "least_change_taken_as_resolved": "0.7 eV"}}, "failed": {"a clean boundary's energy": "an error in a change of 0.60 in the logarithm, against a bar of 0.30 and 0.50 for predicting no change"}}, "limits": "Three ordered boundaries stand for a polycrystal's. The sites fill independently, so solutes neither attract nor repel one another, beyond their own images 5 to 10 Å away. Whether the solute would dissolve or precipitate isn't tested. A site is set aside if the boundary rebuilds around it and stays so without the solute. In the small cell one grain can slide about 1 Å towards a solute. Such sites are kept, and their number is rough. A solute with no preference comes out near −0.05 eV, since the sites that are counted can make several monolayers. The boundaries in Ti, hcp Co and Au include twins or other boundaries of low energy, since some that are more general rebuild in the potential. r²SCAN in the DFT code gives hcp Co a fault of −75 mJ/m², against a measured 27 (Korner 1983), and magnetises Pd, which is held nonmagnetic here. The causes are unchecked. A solute with spin starts from one state in each cell, and no lower one is sought. In test cells of non-magnetic metals, of which only Cu's had a grain boundary, other starts lowered none by more than 0.13 eV, except Co in Au (0.7 eV). At the twist boundaries of Ti and hcp Co, the k-mesh lacks some of the cell's symmetry along its long axis, which the DFT code may warn of. The effect wasn't measured.", "values": [{"property": "volume that one dissolved atom adds", "value": 12.852, "unit": "Å³"}, {"property": "free energy of segregation to the boundaries", "value": -1.192, "unit": "eV"}, {"property": "segregation energy at the deepest site that was calculated", "value": -1.443, "unit": "eV"}], "free_energy_of_segregation_eV_by_kelvin": {"400": -1.192, "500": -1.141, "600": -1.091, "700": -1.044, "800": -1.004, "900": -0.971}, "report": "Pd is fcc here, with a = 3.908 Å and a bulk modulus of 184 GPa.\nIn the grain, Sr (in place of one Pd, 12 neighbours at 2.86 Å and the next at 3.89) changes the volume by +12.85 Å³, or +86% of one Pd atom's. The learned potential PET-OMat relaxed that cell, and r²SCAN's forces on it were too small to ask for a further step.\nThe energy to move one Sr from the grain to each site, without vibrations, so that a negative one attracts it. The learned potential PET-OMat picked and first relaxed these sites, and r²SCAN in the DFT code relaxed them further wherever its forces asked for that. A site's number names a place in that clean boundary, and is the same for every solute in this metal. Its count can take in other sites that are nearly alike.\n  Σ5(210) tilt, clean 0.96 J/m² at 0 K:\n    -1.44 eV, counted as 5.9 sites/nm² (in place of one Pd, 0.6 Å from site 3, 15 neighbours at 2.84–3.34 Å and the next at 3.92)\n    -1.41 eV, counted as 5.9 sites/nm² (in place of one Pd, 0.6 Å from site 5, 15 neighbours at 2.85–3.37 Å and the next at 3.93)\n    -1.39 eV, counted as 5.9 sites/nm² (in place of one Pd, 0.0 Å from site 4, 12 neighbours at 2.97–3.01 Å and the next at 3.81)\n    -1.19 eV, counted as 0.7 sites/nm² (interstitial, with the grains slid, 13 neighbours at 2.75–3.46 Å and the next at 3.75)\n  Σ9(221) tilt, clean 0.80 J/m² at 0 K:\n    -1.01 eV, counted as 4.4 sites/nm² (in place of one Pd, 0.5 Å from site 3, with like sites only 2.76 Å apart, 13 neighbours at 2.69–3.36 Å and the next at 3.62)\n    -0.98 eV, counted as 4.4 sites/nm² (in place of one Pd, 0.5 Å from site 2, with like sites only 2.76 Å apart, 15 neighbours at 2.68–3.62 Å and the next at 3.91)\n    -0.59 eV, counted as 4.4 sites/nm² (in place of one Pd, 0.4 Å from site 5, with like sites only 2.76 Å apart, 13 neighbours at 2.78–3.43 Å and the next at 4.03)\n  Σ5(100) twist, clean 0.73 J/m² at 0 K:\n    -1.03 eV, counted as 5.2 sites/nm² (in place of one Pd, 0.0 Å from site 2, 12 neighbours at 2.93–2.97 Å and the next at 3.79)\n    -0.78 eV, counted as 21.0 sites/nm² (in place of one Pd, 0.3 Å from site 1, with like sites only 2.55 Å apart, 11 neighbours at 2.67–3.15 Å and the next at 3.43)\n    -0.77 eV, counted as 5.2 sites/nm² (in place of one Pd, 0.2 Å from site 4, 12 neighbours at 2.93–2.96 Å and the next at 3.77)\n    Sites set aside, since the metal stayed rebuilt in the potential once the solute was gone: 1.\nTo the three boundaries together, at 400 K and a quarter of a monolayer, the free energy of segregation is -1.19 eV. It would be -1.35 without the vibrations and thermal expansion, which are the learned potential's, on the structures that it relaxed.", "cells": [{"cell": "clean grain", "k_mesh": [6, 6, 6], "energy_eV": -754458.8097940629, "stress_GPa": [[-0.1881, 0.0, 0.0], [0.0, -0.1881, -0.0], [0.0, -0.0, -0.1881]], "total_site_moment_bohr_magnetons": 0.0, "start_made_by": "the ideal lattice", "start_angstrom": {"symbols": ["Pd", "Pd", "Pd", "Pd", "Pd", "Pd", "Pd", "Pd", "Pd", "Pd", "Pd", "Pd", "Pd", "Pd", "Pd", "Pd", "Pd", "Pd", "Pd", "Pd", "Pd", "Pd", "Pd", "Pd", "Pd", "Pd", "Pd", "Pd", "Pd", "Pd", "Pd", "Pd", "Pd", "Pd", "Pd", "Pd", "Pd", "Pd", "Pd", "Pd", "Pd", "Pd", "Pd", "Pd", "Pd", "Pd", "Pd", "Pd", "Pd", "Pd", "Pd", "Pd", "Pd", "Pd", "Pd", "Pd", "Pd", "Pd", "Pd", "Pd", "Pd", "Pd", "Pd", "Pd", "Pd", "Pd", "Pd", "Pd", "Pd", "Pd", "Pd", "Pd", "Pd", "Pd", "Pd", "Pd", "Pd", "Pd", "Pd", "Pd", "Pd", "Pd", "Pd", "Pd", "Pd", "Pd", "Pd", "Pd", "Pd", "Pd", "Pd", "Pd", "Pd", "Pd", "Pd", "Pd", "Pd", "Pd", "Pd", "Pd", "Pd", "Pd", "Pd", "Pd", "Pd", "Pd", "Pd", "Pd"], "cell": [[11.7243, 0.0, 0.0], [0.0, 11.7243, 0.0], [0.0, 0.0, 11.7243]], "positions": [[0.0, 0.0, 0.0], [0.0, 1.95405, 1.95405], [1.95405, 0.0, 1.95405], [1.95405, 1.95405, 0.0], [0.0, 0.0, 3.9081], [0.0, 1.95405, 5.86215], [1.95405, 0.0, 5.86215], [1.95405, 1.95405, 3.9081], [0.0, 0.0, 7.8162], [0.0, 1.95405, 9.77025], [1.95405, 0.0, 9.77025], [1.95405, 1.95405, 7.8162], [0.0, 3.9081, 0.0], [0.0, 5.86215, 1.95405], [1.95405, 3.9081, 1.95405], [1.95405, 5.86215, 0.0], [0.0, 3.9081, 3.9081], [0.0, 5.86215, 5.86215], [1.95405, 3.9081, 5.86215], [1.95405, 5.86215, 3.9081], [0.0, 3.9081, 7.8162], [0.0, 5.86215, 9.77025], [1.95405, 3.9081, 9.77025], [1.95405, 5.86215, 7.8162], [0.0, 7.8162, 0.0], [0.0, 9.77025, 1.95405], [1.95405, 7.8162, 1.95405], [1.95405, 9.77025, 0.0], [0.0, 7.8162, 3.9081], [0.0, 9.77025, 5.86215], [1.95405, 7.8162, 5.86215], [1.95405, 9.77025, 3.9081], [0.0, 7.8162, 7.8162], [0.0, 9.77025, 9.77025], [1.95405, 7.8162, 9.77025], [1.95405, 9.77025, 7.8162], [3.9081, 0.0, 0.0], [3.9081, 1.95405, 1.95405], [5.86215, 0.0, 1.95405], [5.86215, 1.95405, 0.0], [3.9081, 0.0, 3.9081], [3.9081, 1.95405, 5.86215], [5.86215, 0.0, 5.86215], [5.86215, 1.95405, 3.9081], [3.9081, 0.0, 7.8162], [3.9081, 1.95405, 9.77025], [5.86215, 0.0, 9.77025], [5.86215, 1.95405, 7.8162], [3.9081, 3.9081, 0.0], [3.9081, 5.86215, 1.95405], [5.86215, 3.9081, 1.95405], [5.86215, 5.86215, 0.0], [3.9081, 3.9081, 3.9081], [3.9081, 5.86215, 5.86215], [5.86215, 3.9081, 5.86215], [5.86215, 5.86215, 3.9081], [3.9081, 3.9081, 7.8162], [3.9081, 5.86215, 9.77025], [5.86215, 3.9081, 9.77025], [5.86215, 5.86215, 7.8162], [3.9081, 7.8162, 0.0], [3.9081, 9.77025, 1.95405], [5.86215, 7.8162, 1.95405], [5.86215, 9.77025, 0.0], [3.9081, 7.8162, 3.9081], [3.9081, 9.77025, 5.86215], [5.86215, 7.8162, 5.86215], [5.86215, 9.77025, 3.9081], [3.9081, 7.8162, 7.8162], [3.9081, 9.77025, 9.77025], [5.86215, 7.8162, 9.77025], [5.86215, 9.77025, 7.8162], [7.8162, 0.0, 0.0], [7.8162, 1.95405, 1.95405], [9.77025, 0.0, 1.95405], [9.77025, 1.95405, 0.0], [7.8162, 0.0, 3.9081], [7.8162, 1.95405, 5.86215], [9.77025, 0.0, 5.86215], [9.77025, 1.95405, 3.9081], [7.8162, 0.0, 7.8162], [7.8162, 1.95405, 9.77025], [9.77025, 0.0, 9.77025], [9.77025, 1.95405, 7.8162], [7.8162, 3.9081, 0.0], [7.8162, 5.86215, 1.95405], [9.77025, 3.9081, 1.95405], [9.77025, 5.86215, 0.0], [7.8162, 3.9081, 3.9081], [7.8162, 5.86215, 5.86215], [9.77025, 3.9081, 5.86215], [9.77025, 5.86215, 3.9081], [7.8162, 3.9081, 7.8162], [7.8162, 5.86215, 9.77025], [9.77025, 3.9081, 9.77025], [9.77025, 5.86215, 7.8162], [7.8162, 7.8162, 0.0], [7.8162, 9.77025, 1.95405], [9.77025, 7.8162, 1.95405], [9.77025, 9.77025, 0.0], [7.8162, 7.8162, 3.9081], [7.8162, 9.77025, 5.86215], [9.77025, 7.8162, 5.86215], [9.77025, 9.77025, 3.9081], [7.8162, 7.8162, 7.8162], [7.8162, 9.77025, 9.77025], [9.77025, 7.8162, 9.77025], [9.77025, 9.77025, 7.8162]]}, "relaxed_by_dft_angstrom": {"symbols": ["Pd", "Pd", "Pd", "Pd", "Pd", "Pd", "Pd", "Pd", "Pd", "Pd", "Pd", "Pd", "Pd", "Pd", "Pd", "Pd", "Pd", "Pd", "Pd", "Pd", "Pd", "Pd", "Pd", "Pd", "Pd", "Pd", "Pd", "Pd", "Pd", "Pd", "Pd", "Pd", "Pd", "Pd", "Pd", "Pd", "Pd", "Pd", "Pd", "Pd", "Pd", "Pd", "Pd", "Pd", "Pd", "Pd", "Pd", "Pd", "Pd", "Pd", "Pd", "Pd", "Pd", "Pd", "Pd", "Pd", "Pd", "Pd", "Pd", "Pd", "Pd", "Pd", "Pd", "Pd", "Pd", "Pd", "Pd", "Pd", "Pd", "Pd", "Pd", "Pd", "Pd", "Pd", "Pd", "Pd", "Pd", "Pd", "Pd", "Pd", "Pd", "Pd", "Pd", "Pd", "Pd", "Pd", "Pd", "Pd", "Pd", "Pd", "Pd", "Pd", "Pd", "Pd", "Pd", "Pd", "Pd", "Pd", "Pd", "Pd", "Pd", "Pd", "Pd", "Pd", "Pd", "Pd", "Pd", "Pd"], "cell": [[11.7243, 0.0, 0.0], [0.0, 11.7243, 0.0], [0.0, 0.0, 11.7243]], "positions": [[0.0, 0.0, 0.0], [0.0, 1.95405, 1.95405], [1.95405, 0.0, 1.95405], [1.95405, 1.95405, 0.0], [0.0, 0.0, 3.9081], [0.0, 1.95405, 5.86215], [1.95405, 0.0, 5.86215], [1.95405, 1.95405, 3.9081], [0.0, 0.0, 7.8162], [0.0, 1.95405, 9.77025], [1.95405, 0.0, 9.77025], [1.95405, 1.95405, 7.8162], [0.0, 3.9081, 0.0], [0.0, 5.86215, 1.95405], [1.95405, 3.9081, 1.95405], [1.95405, 5.86215, 0.0], [0.0, 3.9081, 3.9081], [0.0, 5.86215, 5.86215], [1.95405, 3.9081, 5.86215], [1.95405, 5.86215, 3.9081], [0.0, 3.9081, 7.8162], [0.0, 5.86215, 9.77025], [1.95405, 3.9081, 9.77025], [1.95405, 5.86215, 7.8162], [0.0, 7.8162, 0.0], [0.0, 9.77025, 1.95405], [1.95405, 7.8162, 1.95405], [1.95405, 9.77025, 0.0], [0.0, 7.8162, 3.9081], [0.0, 9.77025, 5.86215], [1.95405, 7.8162, 5.86215], [1.95405, 9.77025, 3.9081], [0.0, 7.8162, 7.8162], [0.0, 9.77025, 9.77025], [1.95405, 7.8162, 9.77025], [1.95405, 9.77025, 7.8162], [3.9081, 0.0, 0.0], [3.9081, 1.95405, 1.95405], [5.86215, 0.0, 1.95405], [5.86215, 1.95405, 0.0], [3.9081, 0.0, 3.9081], [3.9081, 1.95405, 5.86215], [5.86215, 0.0, 5.86215], [5.86215, 1.95405, 3.9081], [3.9081, 0.0, 7.8162], [3.9081, 1.95405, 9.77025], [5.86215, 0.0, 9.77025], [5.86215, 1.95405, 7.8162], [3.9081, 3.9081, 0.0], [3.9081, 5.86215, 1.95405], [5.86215, 3.9081, 1.95405], [5.86215, 5.86215, 0.0], [3.9081, 3.9081, 3.9081], [3.9081, 5.86215, 5.86215], [5.86215, 3.9081, 5.86215], [5.86215, 5.86215, 3.9081], [3.9081, 3.9081, 7.8162], [3.9081, 5.86215, 9.77025], [5.86215, 3.9081, 9.77025], [5.86215, 5.86215, 7.8162], [3.9081, 7.8162, 0.0], [3.9081, 9.77025, 1.95405], [5.86215, 7.8162, 1.95405], [5.86215, 9.77025, 0.0], [3.9081, 7.8162, 3.9081], [3.9081, 9.77025, 5.86215], [5.86215, 7.8162, 5.86215], [5.86215, 9.77025, 3.9081], [3.9081, 7.8162, 7.8162], [3.9081, 9.77025, 9.77025], [5.86215, 7.8162, 9.77025], [5.86215, 9.77025, 7.8162], [7.8162, 0.0, 0.0], [7.8162, 1.95405, 1.95405], [9.77025, 0.0, 1.95405], [9.77025, 1.95405, 0.0], [7.8162, 0.0, 3.9081], [7.8162, 1.95405, 5.86215], [9.77025, 0.0, 5.86215], [9.77025, 1.95405, 3.9081], [7.8162, 0.0, 7.8162], [7.8162, 1.95405, 9.77025], [9.77025, 0.0, 9.77025], [9.77025, 1.95405, 7.8162], [7.8162, 3.9081, 0.0], [7.8162, 5.86215, 1.95405], [9.77025, 3.9081, 1.95405], [9.77025, 5.86215, 0.0], [7.8162, 3.9081, 3.9081], [7.8162, 5.86215, 5.86215], [9.77025, 3.9081, 5.86215], [9.77025, 5.86215, 3.9081], [7.8162, 3.9081, 7.8162], [7.8162, 5.86215, 9.77025], [9.77025, 3.9081, 9.77025], [9.77025, 5.86215, 7.8162], [7.8162, 7.8162, 0.0], [7.8162, 9.77025, 1.95405], [9.77025, 7.8162, 1.95405], [9.77025, 9.77025, 0.0], [7.8162, 7.8162, 3.9081], [7.8162, 9.77025, 5.86215], [9.77025, 7.8162, 5.86215], [9.77025, 9.77025, 3.9081], [7.8162, 7.8162, 7.8162], [7.8162, 9.77025, 9.77025], [9.77025, 7.8162, 9.77025], [9.77025, 9.77025, 7.8162]]}}, {"cell": "grain with one Sr", "site": "in place of one Pd, 12 neighbours at 2.86 Å and the next at 3.89", "energy_from_the_grain_eV": 0.0, "k_mesh": [6, 6, 6], "energy_eV": -751029.0645559813, "stress_GPa": [[-1.6594, 0.0, -0.0], [0.0, -1.6594, -0.0], [-0.0, -0.0, -1.6594]], "total_site_moment_bohr_magnetons": 0.0, "start_made_by": "relaxation in the learned potential PET-OMat", "start_angstrom": {"symbols": ["Sr", "Pd", "Pd", "Pd", "Pd", "Pd", "Pd", "Pd", "Pd", "Pd", "Pd", "Pd", "Pd", "Pd", "Pd", "Pd", "Pd", "Pd", "Pd", "Pd", "Pd", "Pd", "Pd", "Pd", "Pd", "Pd", "Pd", "Pd", "Pd", "Pd", "Pd", "Pd", "Pd", "Pd", "Pd", "Pd", "Pd", "Pd", "Pd", "Pd", "Pd", "Pd", "Pd", "Pd", "Pd", "Pd", "Pd", "Pd", "Pd", "Pd", "Pd", "Pd", "Pd", "Pd", "Pd", "Pd", "Pd", "Pd", "Pd", "Pd", "Pd", "Pd", "Pd", "Pd", "Pd", "Pd", "Pd", "Pd", "Pd", "Pd", "Pd", "Pd", "Pd", "Pd", "Pd", "Pd", "Pd", "Pd", "Pd", "Pd", "Pd", "Pd", "Pd", "Pd", "Pd", "Pd", "Pd", "Pd", "Pd", "Pd", "Pd", "Pd", "Pd", "Pd", "Pd", "Pd", "Pd", "Pd", "Pd", "Pd", "Pd", "Pd", "Pd", "Pd", "Pd", "Pd", "Pd", "Pd"], "cell": [[11.7243, 0.0, 0.0], [0.0, 11.7243, 0.0], [0.0, 0.0, 11.7243]], "positions": [[0.001142, 0.002503, 0.005775], [0.001142, 2.023403, 2.026675], [2.022041, 0.002503, 2.026675], [2.022041, 2.023403, 0.005775], [0.001142, 0.002503, 3.898834], [0.001142, 1.95557, 5.867925], [1.954208, 0.002503, 5.867925], [1.96597, 1.967332, 3.931419], [0.001142, 0.002503, 7.837017], [0.001142, 2.023403, 9.709175], [2.022041, 0.002503, 9.709175], [1.96597, 1.967332, 7.804431], [0.001142, 3.895562, 0.005775], [0.001142, 5.864653, 1.958842], [1.96597, 3.928147, 1.970604], [1.954208, 5.864653, 0.005775], [0.001142, 3.944814, 3.948086], [0.001142, 5.864653, 5.867925], [1.965176, 3.915938, 5.867925], [1.965176, 5.864653, 3.91921], [0.001142, 3.944814, 7.787765], [0.001142, 5.864653, 9.777008], [1.96597, 3.928147, 9.765247], [1.965176, 5.864653, 7.81664], [0.001142, 7.833745, 0.005775], [0.001142, 9.705903, 2.026675], [1.96597, 7.801159, 1.970604], [2.022041, 9.705903, 0.005775], [0.001142, 7.784493, 3.948086], [0.001142, 9.773736, 5.867925], [1.965176, 7.813368, 5.867925], [1.96597, 9.761975, 3.931419], [0.001142, 7.784493, 7.787765], [0.001142, 9.705903, 9.709175], [1.96597, 7.801159, 9.765247], [1.96597, 9.761975, 7.804431], [3.8942, 0.002503, 0.005775], [3.926785, 1.967332, 1.970604], [5.863292, 0.002503, 1.958842], [5.863292, 1.95557, 0.005775], [3.943452, 0.002503, 3.948086], [3.914576, 1.966538, 5.867925], [5.863292, 0.002503, 5.867925], [5.863292, 1.966538, 3.91921], [3.943452, 0.002503, 7.787765], [3.926785, 1.967332, 9.765247], [5.863292, 0.002503, 9.777008], [5.863292, 1.966538, 7.81664], [3.943452, 3.944814, 0.005775], [3.914576, 5.864653, 1.96981], [5.863292, 3.915938, 1.96981], [5.863292, 5.864653, 0.005775], [3.914481, 3.915843, 3.919115], [3.914968, 5.864653, 5.867925], [5.863292, 3.91633, 5.867925], [5.863292, 5.864653, 3.919602], [3.914481, 3.915843, 7.816736], [3.914576, 5.864653, 9.766041], [5.863292, 3.915938, 9.766041], [5.863292, 5.864653, 7.816249], [3.943452, 7.784493, 0.005775], [3.926785, 9.761975, 1.970604], [5.863292, 7.813368, 1.96981], [5.863292, 9.773736, 0.005775], [3.914481, 7.813463, 3.919115], [3.914576, 9.762769, 5.867925], [5.863292, 7.812977, 5.867925], [5.863292, 9.762769, 3.91921], [3.914481, 7.813463, 7.816736], [3.926785, 9.761975, 9.765247], [5.863292, 7.813368, 9.766041], [5.863292, 9.762769, 7.81664], [7.832383, 0.002503, 0.005775], [7.799798, 1.967332, 1.970604], [9.704542, 0.002503, 2.026675], [9.704542, 2.023403, 0.005775], [7.783131, 0.002503, 3.948086], [7.812007, 1.966538, 5.867925], [9.772375, 0.002503, 5.867925], [9.760613, 1.967332, 3.931419], [7.783131, 0.002503, 7.787765], [7.799798, 1.967332, 9.765247], [9.704542, 0.002503, 9.709175], [9.760613, 1.967332, 7.804431], [7.783131, 3.944814, 0.005775], [7.812007, 5.864653, 1.96981], [9.760613, 3.928147, 1.970604], [9.772375, 5.864653, 0.005775], [7.812102, 3.915843, 3.919115], [7.811615, 5.864653, 5.867925], [9.761407, 3.915938, 5.867925], [9.761407, 5.864653, 3.91921], [7.812102, 3.915843, 7.816736], [7.812007, 5.864653, 9.766041], [9.760613, 3.928147, 9.765247], [9.761407, 5.864653, 7.81664], [7.783131, 7.784493, 0.005775], [7.799798, 9.761975, 1.970604], [9.760613, 7.801159, 1.970604], [9.704542, 9.705903, 0.005775], [7.812102, 7.813463, 3.919115], [7.812007, 9.762769, 5.867925], [9.761407, 7.813368, 5.867925], [9.760613, 9.761975, 3.931419], [7.812102, 7.813463, 7.816736], [7.799798, 9.761975, 9.765247], [9.760613, 7.801159, 9.765247], [9.760613, 9.761975, 7.804431]]}, "relaxed_by_dft_angstrom": {"symbols": ["Sr", "Pd", "Pd", "Pd", "Pd", "Pd", "Pd", "Pd", "Pd", "Pd", "Pd", "Pd", "Pd", "Pd", "Pd", "Pd", "Pd", "Pd", "Pd", "Pd", "Pd", "Pd", "Pd", "Pd", "Pd", "Pd", "Pd", "Pd", "Pd", "Pd", "Pd", "Pd", "Pd", "Pd", "Pd", "Pd", "Pd", "Pd", "Pd", "Pd", "Pd", "Pd", "Pd", "Pd", "Pd", "Pd", "Pd", "Pd", "Pd", "Pd", "Pd", "Pd", "Pd", "Pd", "Pd", "Pd", "Pd", "Pd", "Pd", "Pd", "Pd", "Pd", "Pd", "Pd", "Pd", "Pd", "Pd", "Pd", "Pd", "Pd", "Pd", "Pd", "Pd", "Pd", "Pd", "Pd", "Pd", "Pd", "Pd", "Pd", "Pd", "Pd", "Pd", "Pd", "Pd", "Pd", "Pd", "Pd", "Pd", "Pd", "Pd", "Pd", "Pd", "Pd", "Pd", "Pd", "Pd", "Pd", "Pd", "Pd", "Pd", "Pd", "Pd", "Pd", "Pd", "Pd", "Pd", "Pd"], "cell": [[11.7243, 0.0, 0.0], [0.0, 11.7243, 0.0], [0.0, 0.0, 11.7243]], "positions": [[0.001142, 0.002503, 0.005775], [0.001142, 2.023403, 2.026675], [2.022042, 0.002503, 2.026675], [2.022042, 2.023403, 0.005775], [0.001142, 0.002503, 3.898834], [0.001142, 1.95557, 5.867925], [1.954208, 0.002503, 5.867925], [1.96597, 1.967332, 3.931419], [0.001142, 0.002503, 7.837017], [0.001142, 2.023403, 9.709175], [2.022042, 0.002503, 9.709175], [1.96597, 1.967332, 7.804431], [0.001142, 3.895562, 0.005775], [0.001142, 5.864653, 1.958842], [1.96597, 3.928147, 1.970604], [1.954208, 5.864653, 0.005775], [0.001142, 3.944814, 3.948086], [0.001142, 5.864653, 5.867925], [1.965176, 3.915938, 5.867925], [1.965176, 5.864653, 3.91921], [0.001142, 3.944814, 7.787765], [0.001142, 5.864653, 9.777008], [1.96597, 3.928147, 9.765247], [1.965176, 5.864653, 7.81664], [0.001142, 7.833745, 0.005775], [0.001142, 9.705903, 2.026675], [1.96597, 7.801159, 1.970604], [2.022042, 9.705903, 0.005775], [0.001142, 7.784493, 3.948086], [0.001142, 9.773736, 5.867925], [1.965176, 7.813368, 5.867925], [1.96597, 9.761975, 3.931419], [0.001142, 7.784493, 7.787765], [0.001142, 9.705903, 9.709175], [1.96597, 7.801159, 9.765247], [1.96597, 9.761975, 7.804431], [3.8942, 0.002503, 0.005775], [3.926786, 1.967332, 1.970604], [5.863292, 0.002503, 1.958842], [5.863292, 1.95557, 0.005775], [3.943452, 0.002503, 3.948086], [3.914576, 1.966538, 5.867925], [5.863292, 0.002503, 5.867925], [5.863292, 1.966538, 3.91921], [3.943452, 0.002503, 7.787765], [3.926786, 1.967332, 9.765247], [5.863292, 0.002503, 9.777008], [5.863292, 1.966538, 7.81664], [3.943452, 3.944814, 0.005775], [3.914576, 5.864653, 1.96981], [5.863292, 3.915938, 1.96981], [5.863292, 5.864653, 0.005775], [3.914481, 3.915843, 3.919115], [3.914968, 5.864653, 5.867925], [5.863292, 3.91633, 5.867925], [5.863292, 5.864653, 3.919602], [3.914481, 3.915843, 7.816736], [3.914576, 5.864653, 9.766041], [5.863292, 3.915938, 9.766041], [5.863292, 5.864653, 7.816249], [3.943452, 7.784493, 0.005775], [3.926786, 9.761975, 1.970604], [5.863292, 7.813368, 1.96981], [5.863292, 9.773736, 0.005775], [3.914481, 7.813463, 3.919115], [3.914576, 9.762769, 5.867925], [5.863292, 7.812977, 5.867925], [5.863292, 9.762769, 3.91921], [3.914481, 7.813463, 7.816736], [3.926786, 9.761975, 9.765247], [5.863292, 7.813368, 9.766041], [5.863292, 9.762769, 7.81664], [7.832383, 0.002503, 0.005775], [7.799798, 1.967332, 1.970604], [9.704542, 0.002503, 2.026675], [9.704542, 2.023403, 0.005775], [7.783131, 0.002503, 3.948086], [7.812007, 1.966538, 5.867925], [9.772375, 0.002503, 5.867925], [9.760613, 1.967332, 3.931419], [7.783131, 0.002503, 7.787765], [7.799798, 1.967332, 9.765247], [9.704542, 0.002503, 9.709175], [9.760613, 1.967332, 7.804431], [7.783131, 3.944814, 0.005775], [7.812007, 5.864653, 1.96981], [9.760613, 3.928147, 1.970604], [9.772375, 5.864653, 0.005775], [7.812102, 3.915843, 3.919115], [7.811615, 5.864653, 5.867925], [9.761407, 3.915938, 5.867925], [9.761407, 5.864653, 3.91921], [7.812102, 3.915843, 7.816736], [7.812007, 5.864653, 9.766041], [9.760613, 3.928147, 9.765247], [9.761407, 5.864653, 7.81664], [7.783131, 7.784493, 0.005775], [7.799798, 9.761975, 1.970604], [9.760613, 7.801159, 1.970604], [9.704542, 9.705903, 0.005775], [7.812102, 7.813463, 3.919115], [7.812007, 9.762769, 5.867925], [9.761407, 7.813368, 5.867925], [9.760613, 9.761975, 3.931419], [7.812102, 7.813463, 7.816736], [7.799798, 9.761975, 9.765247], [9.760613, 7.801159, 9.765247], [9.760613, 9.761975, 7.804431]]}}, {"cell": "clean Σ5(210) tilt boundary", "k_mesh": [4, 4, 2], "energy_eV": -614736.0621304845, "stress_GPa": [[2.4553, -0.009, 0.0613], [-0.009, 2.2455, 0.0176], [0.0613, 0.0176, -0.5007]], "total_site_moment_bohr_magnetons": 0.0, "start_made_by": "relaxation in the learned potential PET-OMat", "start_angstrom": {"symbols": ["Pd", "Pd", "Pd", "Pd", "Pd", "Pd", "Pd", "Pd", "Pd", "Pd", "Pd", "Pd", "Pd", "Pd", "Pd", "Pd", "Pd", "Pd", "Pd", "Pd", "Pd", "Pd", "Pd", "Pd", "Pd", "Pd", "Pd", "Pd", "Pd", "Pd", "Pd", "Pd", "Pd", "Pd", "Pd", "Pd", "Pd", "Pd", "Pd", "Pd", "Pd", "Pd", "Pd", "Pd", "Pd", "Pd", "Pd", "Pd", "Pd", "Pd", "Pd", "Pd", "Pd", "Pd", "Pd", "Pd", "Pd", "Pd", "Pd", "Pd", "Pd", "Pd", "Pd", "Pd", "Pd", "Pd", "Pd", "Pd", "Pd", "Pd", "Pd", "Pd", "Pd", "Pd", "Pd", "Pd", "Pd", "Pd", "Pd", "Pd", "Pd", "Pd", "Pd", "Pd", "Pd", "Pd", "Pd", "Pd"], "cell": [[7.8162, 0.0, 0.0], [0.0, 8.738777, 0.0], [-1.921483, 1.092347, 19.982565]], "positions": [[0.003328, 1.117722, 15.437052], [1.962753, 2.862383, 16.657819], [0.008077, 4.580934, 17.268816], [0.009167, 1.916829, 18.228467], [1.964155, 3.718393, 19.146506], [5.872721, 1.090583, 19.993841], [1.932519, 1.739813, 0.858611], [3.887507, 3.541377, 1.77665], [3.888597, 0.877273, 2.736301], [1.933921, 2.595823, 3.347298], [1.939297, 8.709873, 4.568064], [1.952086, 2.765202, 14.203869], [3.906492, 4.481781, 13.620165], [-0.002989, 1.815455, 12.638717], [1.949822, 3.610019, 11.7161], [1.949211, 0.979267, 10.899016], [-0.005713, 2.729103, 10.002558], [1.947464, 4.47894, 9.1061], [1.946852, 1.848188, 8.289016], [3.899663, 3.642751, 7.3664], [-0.009818, 0.976425, 6.384951], [1.944588, 2.693004, 5.801248], [1.957378, 5.48711, 15.437052], [3.916803, 7.231772, 16.657819], [1.962127, 8.950322, 17.268816], [1.963217, 6.286218, 18.228467], [3.918205, 8.087782, 19.146506], [0.010571, 5.459971, 19.993841], [3.886569, 6.109202, 0.858611], [5.841557, 7.910766, 1.77665], [5.842647, 5.246661, 2.736301], [3.887971, 6.965212, 3.347298], [3.893347, 4.340485, 4.568064], [3.906136, 7.134591, 14.203869], [5.860542, 8.85117, 13.620165], [1.951061, 6.184844, 12.638717], [3.903872, 7.979407, 11.7161], [3.903261, 5.348656, 10.899016], [1.948337, 7.098492, 10.002558], [3.901514, 8.848328, 9.1061], [3.900902, 6.217576, 8.289016], [5.853713, 8.01214, 7.3664], [1.944232, 5.345814, 6.384951], [3.898638, 7.062393, 5.801248], [3.911428, 1.117722, 15.437052], [5.870853, 2.862383, 16.657819], [3.916177, 4.580934, 17.268816], [3.917267, 1.916829, 18.228467], [5.872255, 3.718393, 19.146506], [1.964621, 1.090583, 19.993841], [5.840619, 1.739813, 0.858611], [-0.020593, 3.541377, 1.77665], [-0.019503, 0.877273, 2.736301], [5.842021, 2.595823, 3.347298], [5.847397, 8.709873, 4.568064], [5.860186, 2.765202, 14.203869], [-0.001608, 4.481781, 13.620165], [3.905111, 1.815455, 12.638717], [5.857922, 3.610019, 11.7161], [5.857311, 0.979267, 10.899016], [3.902387, 2.729103, 10.002558], [5.855564, 4.47894, 9.1061], [5.854952, 1.848188, 8.289016], [-0.008437, 3.642751, 7.3664], [3.898282, 0.976425, 6.384951], [5.852688, 2.693004, 5.801248], [5.865478, 5.48711, 15.437052], [0.008703, 7.231772, 16.657819], [5.870227, 8.950322, 17.268816], [5.871317, 6.286218, 18.228467], [0.010105, 8.087782, 19.146506], [3.918671, 5.459971, 19.993841], [-0.021531, 6.109202, 0.858611], [1.933457, 7.910766, 1.77665], [1.934547, 5.246661, 2.736301], [-0.020129, 6.965212, 3.347298], [-0.014753, 4.340485, 4.568064], [-0.001964, 7.134591, 14.203869], [1.952442, 8.85117, 13.620165], [5.859161, 6.184844, 12.638717], [-0.004228, 7.979407, 11.7161], [-0.004839, 5.348656, 10.899016], [5.856437, 7.098492, 10.002558], [-0.006586, 8.848328, 9.1061], [-0.007198, 6.217576, 8.289016], [1.945613, 8.01214, 7.3664], [5.852332, 5.345814, 6.384951], [-0.009462, 7.062393, 5.801248]]}, "relaxed_by_dft_angstrom": {"symbols": ["Pd", "Pd", "Pd", "Pd", "Pd", "Pd", "Pd", "Pd", "Pd", "Pd", "Pd", "Pd", "Pd", "Pd", "Pd", "Pd", "Pd", "Pd", "Pd", "Pd", "Pd", "Pd", "Pd", "Pd", "Pd", "Pd", "Pd", "Pd", "Pd", "Pd", "Pd", "Pd", "Pd", "Pd", "Pd", "Pd", "Pd", "Pd", "Pd", "Pd", "Pd", "Pd", "Pd", "Pd", "Pd", "Pd", "Pd", "Pd", "Pd", "Pd", "Pd", "Pd", "Pd", "Pd", "Pd", "Pd", "Pd", "Pd", "Pd", "Pd", "Pd", "Pd", "Pd", "Pd", "Pd", "Pd", "Pd", "Pd", "Pd", "Pd", "Pd", "Pd", "Pd", "Pd", "Pd", "Pd", "Pd", "Pd", "Pd", "Pd", "Pd", "Pd", "Pd", "Pd", "Pd", "Pd", "Pd", "Pd"], "cell": [[7.8162, 0.0, 0.0], [0.0, 8.738777, 0.0], [-1.921483, 1.092347, 19.982565]], "positions": [[0.003328, 1.117722, 15.437052], [1.962753, 2.862383, 16.657819], [0.008077, 4.580934, 17.268816], [0.009167, 1.916829, 18.228467], [1.964155, 3.718393, 19.146506], [5.872721, 1.090583, 19.993841], [1.932519, 1.739813, 0.858611], [3.887507, 3.541377, 1.77665], [3.888597, 0.877273, 2.736301], [1.933921, 2.595823, 3.347298], [1.939297, 8.709873, 4.568064], [1.952086, 2.765202, 14.203869], [3.906492, 4.481781, 13.620165], [-0.002989, 1.815455, 12.638717], [1.949822, 3.610019, 11.7161], [1.949211, 0.979267, 10.899016], [-0.005713, 2.729103, 10.002558], [1.947464, 4.47894, 9.1061], [1.946852, 1.848188, 8.289016], [3.899663, 3.642751, 7.3664], [-0.009818, 0.976425, 6.384951], [1.944588, 2.693004, 5.801248], [1.957378, 5.48711, 15.437052], [3.916803, 7.231772, 16.657819], [1.962127, 8.950322, 17.268816], [1.963217, 6.286218, 18.228467], [3.918205, 8.087782, 19.146506], [0.010571, 5.459971, 19.993841], [3.886569, 6.109202, 0.858611], [5.841557, 7.910766, 1.77665], [5.842647, 5.246661, 2.736301], [3.887971, 6.965212, 3.347298], [3.893347, 4.340485, 4.568064], [3.906136, 7.134591, 14.203869], [5.860542, 8.85117, 13.620165], [1.951061, 6.184844, 12.638717], [3.903872, 7.979407, 11.7161], [3.903261, 5.348656, 10.899016], [1.948337, 7.098492, 10.002558], [3.901514, 8.848328, 9.1061], [3.900902, 6.217576, 8.289016], [5.853713, 8.01214, 7.3664], [1.944232, 5.345814, 6.384951], [3.898638, 7.062393, 5.801248], [3.911428, 1.117722, 15.437052], [5.870853, 2.862383, 16.657819], [3.916177, 4.580934, 17.268816], [3.917267, 1.916829, 18.228467], [5.872255, 3.718393, 19.146506], [1.964621, 1.090583, 19.993841], [5.840619, 1.739813, 0.858611], [-0.020593, 3.541377, 1.77665], [-0.019503, 0.877273, 2.736301], [5.842021, 2.595823, 3.347298], [5.847397, 8.709873, 4.568064], [5.860186, 2.765202, 14.203869], [-0.001608, 4.481781, 13.620165], [3.905111, 1.815455, 12.638717], [5.857922, 3.610019, 11.7161], [5.857311, 0.979267, 10.899016], [3.902387, 2.729103, 10.002558], [5.855564, 4.47894, 9.1061], [5.854952, 1.848188, 8.289016], [-0.008437, 3.642751, 7.3664], [3.898282, 0.976425, 6.384951], [5.852688, 2.693004, 5.801248], [5.865478, 5.48711, 15.437052], [0.008703, 7.231772, 16.657819], [5.870227, 8.950322, 17.268816], [5.871317, 6.286218, 18.228467], [0.010105, 8.087782, 19.146506], [3.918671, 5.459971, 19.993841], [-0.021531, 6.109202, 0.858611], [1.933457, 7.910766, 1.77665], [1.934547, 5.246661, 2.736301], [-0.020129, 6.965212, 3.347298], [-0.014753, 4.340485, 4.568064], [-0.001964, 7.134591, 14.203869], [1.952442, 8.85117, 13.620165], [5.859161, 6.184844, 12.638717], [-0.004228, 7.979407, 11.7161], [-0.004839, 5.348656, 10.899016], [5.856437, 7.098492, 10.002558], [-0.006586, 8.848328, 9.1061], [-0.007198, 6.217576, 8.289016], [1.945613, 8.01214, 7.3664], [5.852332, 5.345814, 6.384951], [-0.009462, 7.062393, 5.801248]]}}, {"cell": "Σ5(210) tilt boundary with one Sr", "site": "in place of one Pd, 0.6 Å from site 3, 15 neighbours at 2.84–3.34 Å and the next at 3.92", "energy_from_the_grain_eV": -1.443, "k_mesh": [4, 4, 2], "energy_eV": -611307.8048741989, "stress_GPa": [[0.6365, -0.0008, 0.0711], [-0.0008, 0.0714, -0.1222], [0.0711, -0.1222, -1.2894]], "total_site_moment_bohr_magnetons": 0.0, "start_made_by": "relaxation in the learned potential PET-OMat", "start_angstrom": {"symbols": ["Pd", "Pd", "Pd", "Pd", "Pd", "Pd", "Pd", "Pd", "Pd", "Pd", "Pd", "Pd", "Sr", "Pd", "Pd", "Pd", "Pd", "Pd", "Pd", "Pd", "Pd", "Pd", "Pd", "Pd", "Pd", "Pd", "Pd", "Pd", "Pd", "Pd", "Pd", "Pd", "Pd", "Pd", "Pd", "Pd", "Pd", "Pd", "Pd", "Pd", "Pd", "Pd", "Pd", "Pd", "Pd", "Pd", "Pd", "Pd", "Pd", "Pd", "Pd", "Pd", "Pd", "Pd", "Pd", "Pd", "Pd", "Pd", "Pd", "Pd", "Pd", "Pd", "Pd", "Pd", "Pd", "Pd", "Pd", "Pd", "Pd", "Pd", "Pd", "Pd", "Pd", "Pd", "Pd", "Pd", "Pd", "Pd", "Pd", "Pd", "Pd", "Pd", "Pd", "Pd", "Pd", "Pd", "Pd", "Pd"], "cell": [[7.8162, 0.0, 0.0], [0.0, 8.738777, 0.0], [-1.921483, 1.092347, 19.982565]], "positions": [[0.002202, 1.072508, 15.573494], [1.951259, 3.110304, 16.562488], [0.006434, 4.79204, 17.338914], [0.007227, 2.139551, 18.215092], [1.964773, 3.923249, 19.118493], [5.865271, 1.317734, 20.014331], [1.931858, 1.947836, 0.837], [3.886565, 3.752006, 1.762456], [3.887779, 1.092369, 2.7711], [1.932549, 2.806189, 3.313568], [1.935202, 8.720697, 4.581142], [1.752385, 2.376321, 14.162817], [3.907762, 4.223403, 14.140837], [-0.001931, 1.596756, 12.440789], [1.936466, 3.422714, 11.734586], [1.976201, 0.788211, 10.807147], [-0.004913, 2.549198, 9.916442], [1.95611, 4.283009, 9.111547], [1.9612, 1.676787, 8.230274], [3.900333, 3.466027, 7.33964], [-0.00994, 0.814486, 6.377041], [1.946396, 2.541129, 5.75421], [1.875531, 5.782284, 15.597724], [3.914812, 7.432976, 16.684671], [1.992358, 9.184016, 17.325021], [1.967424, 6.528677, 18.306303], [3.917076, 8.329663, 19.182291], [0.010041, 5.679888, 20.026777], [3.888885, 6.336679, 0.896816], [5.841653, 8.136784, 1.803121], [5.8408, 5.463736, 2.785684], [3.88661, 7.181341, 3.367862], [3.891441, 4.348793, 4.566042], [3.9064, 7.125211, 14.21933], [5.88081, 8.632452, 13.472407], [1.931141, 6.012528, 12.658116], [3.905187, 7.741818, 11.665334], [3.904947, 5.128151, 10.937638], [1.955239, 6.881579, 9.987443], [3.902778, 8.658866, 9.059009], [3.90215, 6.024221, 8.28576], [5.854887, 7.82925, 7.353405], [1.945957, 5.175204, 6.407424], [3.899674, 6.887705, 5.802378], [3.909669, 1.166219, 15.412672], [5.877488, 3.111227, 16.5625], [3.91416, 4.812924, 17.326168], [3.915484, 2.168552, 18.182917], [5.868992, 3.923299, 19.118486], [1.970832, 1.317731, 20.014809], [5.839853, 1.947953, 0.838476], [-0.021076, 3.752822, 1.762421], [-0.020393, 1.091077, 2.76961], [5.842339, 2.805679, 3.314632], [5.849688, 8.719073, 4.58182], [6.062027, 2.374369, 14.163847], [-0.00139, 4.348505, 13.793791], [3.906226, 1.599702, 12.604816], [5.873893, 3.42244, 11.735341], [5.833234, 0.788023, 10.807299], [3.903862, 2.556691, 9.993666], [5.849274, 4.28307, 9.11123], [5.842225, 1.676582, 8.230092], [-0.007806, 3.472107, 7.330355], [3.898185, 0.811222, 6.36646], [5.85224, 2.541098, 5.75445], [5.945854, 5.781117, 15.598232], [0.005594, 7.452444, 16.727979], [5.836035, 9.184133, 17.324981], [5.86387, 6.528395, 18.306606], [0.009228, 8.329396, 19.194669], [3.918054, 5.679709, 20.03526], [-0.024748, 6.336609, 0.896942], [1.932282, 8.138228, 1.800059], [1.93515, 5.463414, 2.777821], [-0.019182, 7.177255, 3.370085], [-0.014496, 4.352346, 4.565681], [-0.000321, 7.066023, 14.219446], [1.932692, 8.633472, 13.472948], [5.881968, 6.012678, 12.658597], [-0.002676, 7.766758, 11.635249], [-0.003294, 5.126014, 10.929641], [5.852561, 6.881488, 9.987691], [-0.005188, 8.664289, 9.061212], [-0.006293, 6.021966, 8.298861], [1.94637, 7.829507, 7.353246], [5.851209, 5.175017, 6.40594], [-0.008343, 6.887887, 5.808491]]}, "relaxed_by_dft_angstrom": {"symbols": ["Pd", "Pd", "Pd", "Pd", "Pd", "Pd", "Pd", "Pd", "Pd", "Pd", "Pd", "Pd", "Sr", "Pd", "Pd", "Pd", "Pd", "Pd", "Pd", "Pd", "Pd", "Pd", "Pd", "Pd", "Pd", "Pd", "Pd", "Pd", "Pd", "Pd", "Pd", "Pd", "Pd", "Pd", "Pd", "Pd", "Pd", "Pd", "Pd", "Pd", "Pd", "Pd", "Pd", "Pd", "Pd", "Pd", "Pd", "Pd", "Pd", "Pd", "Pd", "Pd", "Pd", "Pd", "Pd", "Pd", "Pd", "Pd", "Pd", "Pd", "Pd", "Pd", "Pd", "Pd", "Pd", "Pd", "Pd", "Pd", "Pd", "Pd", "Pd", "Pd", "Pd", "Pd", "Pd", "Pd", "Pd", "Pd", "Pd", "Pd", "Pd", "Pd", "Pd", "Pd", "Pd", "Pd", "Pd", "Pd"], "cell": [[7.8162, 0.0, 0.0], [0.0, 8.738777, 0.0], [-1.921483, 1.092347, 19.982565]], "positions": [[0.002841, 1.082079, 15.579802], [1.962624, 3.116292, 16.569309], [0.006102, 4.790099, 17.337658], [0.006857, 2.139861, 18.216048], [1.961589, 3.923283, 19.124629], [5.86137, 1.32079, 20.014142], [1.930536, 1.950158, 0.838675], [3.886213, 3.759953, 1.76218], [3.889093, 1.098446, 2.783835], [1.933197, 2.812598, 3.313273], [1.936407, 8.711355, 4.582065], [1.742521, 2.380228, 14.16775], [3.909192, 4.219718, 14.156297], [-0.001676, 1.599567, 12.434953], [1.938028, 3.417914, 11.73167], [1.973696, 0.782051, 10.80711], [-0.004863, 2.550293, 9.912623], [1.957324, 4.2864, 9.106504], [1.962756, 1.679178, 8.231708], [3.901261, 3.464225, 7.338317], [-0.008541, 0.808635, 6.36559], [1.948029, 2.53057, 5.758126], [1.876877, 5.775552, 15.59637], [3.914325, 7.433006, 16.679621], [1.991114, 9.182782, 17.317343], [1.966192, 6.526624, 18.303746], [3.916317, 8.327322, 19.177704], [0.008949, 5.686151, 20.026065], [3.890042, 6.34217, 0.895423], [5.842485, 8.142874, 1.801461], [5.840873, 5.469236, 2.795754], [3.886692, 7.186732, 3.363904], [3.891593, 4.345281, 4.566793], [3.9065, 7.113433, 14.20823], [5.87805, 8.635631, 13.473475], [1.930801, 6.004756, 12.65587], [3.904323, 7.74411, 11.659237], [3.904448, 5.119443, 10.943373], [1.955359, 6.878702, 9.988762], [3.902798, 8.661869, 9.05594], [3.90266, 6.021283, 8.289338], [5.852487, 7.829633, 7.352803], [1.947327, 5.169959, 6.396906], [3.900765, 6.879904, 5.803158], [3.90963, 1.164545, 15.408318], [5.865991, 3.11642, 16.569139], [3.914177, 4.81555, 17.337397], [3.914959, 2.163401, 18.184387], [5.870831, 3.923556, 19.124378], [1.972856, 1.321033, 20.015547], [5.839493, 1.953055, 0.839279], [-0.020956, 3.761131, 1.763094], [-0.021308, 1.097544, 2.782934], [5.842127, 2.814745, 3.315903], [5.850621, 8.707583, 4.584213], [6.073229, 2.377448, 14.168237], [-0.001889, 4.356663, 13.803429], [3.905851, 1.611895, 12.598799], [5.871629, 3.417397, 11.732242], [5.834797, 0.78211, 10.807664], [3.903653, 2.552767, 9.991246], [5.848162, 4.286473, 9.106363], [5.841265, 1.678985, 8.231754], [-0.00742, 3.471321, 7.32704], [3.898778, 0.805882, 6.353996], [5.852895, 2.528792, 5.758817], [5.944069, 5.775387, 15.597705], [0.005556, 7.45568, 16.727067], [5.836215, 9.182953, 17.317106], [5.864255, 6.527087, 18.304613], [0.008712, 8.333537, 19.196096], [3.917367, 5.683554, 20.037598], [-0.027094, 6.342319, 0.896651], [1.931506, 8.144131, 1.797989], [1.935302, 5.468065, 2.785201], [-0.018729, 7.181785, 3.369561], [-0.012803, 4.348797, 4.568424], [-0.00082, 7.060849, 14.216897], [1.934824, 8.636828, 13.474113], [5.880977, 6.0051, 12.655682], [-0.003022, 7.76586, 11.63308], [-0.003858, 5.11987, 10.929468], [5.85173, 6.879165, 9.988918], [-0.005488, 8.668715, 9.05329], [-0.006123, 6.02362, 8.301063], [1.949921, 7.829897, 7.352934], [5.851943, 5.169449, 6.394238], [-0.007022, 6.881764, 5.81405]]}}, {"cell": "Σ5(210) tilt boundary with one Sr", "site": "in place of one Pd, 0.6 Å from site 5, 15 neighbours at 2.85–3.37 Å and the next at 3.93", "energy_from_the_grain_eV": -1.409, "k_mesh": [4, 4, 2], "energy_eV": -611307.7711269335, "stress_GPa": [[0.6251, -0.0083, 0.0746], [-0.0083, 0.0364, 0.4629], [0.0746, 0.4629, -1.2755]], "total_site_moment_bohr_magnetons": 0.0, "start_made_by": "relaxation in the learned potential PET-OMat", "start_angstrom": {"symbols": ["Pd", "Pd", "Pd", "Pd", "Pd", "Pd", "Pd", "Pd", "Pd", "Pd", "Pd", "Pd", "Pd", "Pd", "Pd", "Pd", "Pd", "Pd", "Pd", "Pd", "Pd", "Pd", "Pd", "Pd", "Pd", "Pd", "Pd", "Pd", "Pd", "Pd", "Pd", "Pd", "Pd", "Pd", "Pd", "Pd", "Pd", "Pd", "Pd", "Pd", "Pd", "Pd", "Pd", "Pd", "Pd", "Pd", "Pd", "Pd", "Pd", "Pd", "Pd", "Pd", "Pd", "Pd", "Pd", "Pd", "Pd", "Pd", "Pd", "Pd", "Pd", "Pd", "Pd", "Pd", "Pd", "Pd", "Pd", "Pd", "Sr", "Pd", "Pd", "Pd", "Pd", "Pd", "Pd", "Pd", "Pd", "Pd", "Pd", "Pd", "Pd", "Pd", "Pd", "Pd", "Pd", "Pd", "Pd", "Pd"], "cell": [[7.8162, 0.0, 0.0], [0.0, 8.738777, 0.0], [-1.921483, 1.092347, 19.982565]], "positions": [[0.10084, 1.364017, 15.300492], [1.960517, 2.721757, 16.663424], [0.023702, 4.294166, 17.421058], [0.024361, 1.675035, 18.232934], [1.962714, 3.435564, 19.246791], [5.871978, 0.811089, 19.974866], [1.923541, 1.47135, 0.902288], [3.886898, 3.306881, 1.83211], [3.888269, 0.644994, 2.720583], [1.940721, 2.376928, 3.390776], [1.942731, 8.64313, 4.565521], [1.953444, 3.016362, 14.144641], [3.944035, 4.733924, 13.570622], [-0.006724, 2.067778, 12.580216], [1.950817, 3.853491, 11.675999], [1.950702, 1.194058, 10.875713], [-0.007709, 2.947905, 9.97582], [1.947643, 4.684837, 9.080588], [1.947068, 2.033549, 8.28526], [3.900091, 3.829543, 7.357454], [-0.009636, 1.141768, 6.348238], [1.941791, 2.851508, 5.809821], [1.956116, 5.381031, 15.327079], [3.688458, 6.769338, 16.715016], [1.962437, 8.7503, 17.142903], [1.961469, 5.991923, 18.459219], [3.902133, 7.833708, 19.147872], [-0.015781, 5.210804, 20.101348], [3.886371, 5.881298, 0.970719], [5.846542, 7.661184, 1.7936], [5.847628, 5.034791, 2.791376], [3.888102, 6.774505, 3.422728], [3.892844, 4.275813, 4.572337], [3.909107, 7.408635, 14.301005], [5.861099, 9.106657, 13.560398], [1.951865, 6.417863, 12.669599], [3.906152, 8.189294, 11.744608], [3.912061, 5.572019, 10.894262], [1.948962, 7.300184, 10.024145], [3.901594, 9.040586, 9.108178], [3.901358, 6.402219, 8.302909], [5.857679, 8.191975, 7.382296], [1.945966, 5.516459, 6.337049], [3.896679, 7.236936, 5.839186], [3.8135, 1.36478, 15.298668], [5.86875, 2.770988, 16.668965], [3.898672, 4.292828, 17.42286], [3.899414, 1.675513, 18.233828], [5.872027, 3.418482, 19.220333], [1.964206, 0.811445, 19.983404], [5.849049, 1.471714, 0.9018], [-0.020978, 3.307693, 1.84742], [-0.019538, 0.65089, 2.747998], [5.834202, 2.376392, 3.389907], [5.843321, 8.642354, 4.565106], [5.861405, 2.98747, 14.199508], [-0.036751, 4.73368, 13.570246], [3.911145, 2.067934, 12.579282], [5.859469, 3.849058, 11.694983], [5.858505, 1.193093, 10.867954], [3.906836, 2.948084, 9.97519], [5.857117, 4.684026, 9.080106], [5.856561, 2.032124, 8.280462], [-0.008736, 3.829404, 7.357944], [3.897973, 1.146555, 6.356206], [5.852385, 2.851709, 5.808007], [5.866094, 5.50994, 15.482757], [0.231011, 6.773552, 16.71625], [5.865339, 8.59794, 16.75346], [5.8702, 6.000606, 18.284187], [0.024567, 7.834841, 19.148045], [3.944368, 5.210719, 20.101237], [-0.02188, 5.887579, 0.894306], [1.927452, 7.66113, 1.793878], [1.929736, 5.035117, 2.791529], [-0.020634, 6.767086, 3.399616], [-0.01445, 4.279413, 4.577321], [-0.003091, 7.40862, 14.301666], [1.953274, 9.077392, 13.548295], [5.860825, 6.448388, 12.688753], [-0.003598, 8.189638, 11.745309], [-0.011168, 5.572771, 10.892043], [5.85817, 7.302441, 10.020035], [-0.004513, 9.041736, 9.109604], [-0.005992, 6.403744, 8.29648], [1.941873, 8.192568, 7.383681], [5.850176, 5.517004, 6.336066], [-0.010608, 7.227216, 5.821708]]}, "relaxed_by_dft_angstrom": {"symbols": ["Pd", "Pd", "Pd", "Pd", "Pd", "Pd", "Pd", "Pd", "Pd", "Pd", "Pd", "Pd", "Pd", "Pd", "Pd", "Pd", "Pd", "Pd", "Pd", "Pd", "Pd", "Pd", "Pd", "Pd", "Pd", "Pd", "Pd", "Pd", "Pd", "Pd", "Pd", "Pd", "Pd", "Pd", "Pd", "Pd", "Pd", "Pd", "Pd", "Pd", "Pd", "Pd", "Pd", "Pd", "Pd", "Pd", "Pd", "Pd", "Pd", "Pd", "Pd", "Pd", "Pd", "Pd", "Pd", "Pd", "Pd", "Pd", "Pd", "Pd", "Pd", "Pd", "Pd", "Pd", "Pd", "Pd", "Pd", "Pd", "Sr", "Pd", "Pd", "Pd", "Pd", "Pd", "Pd", "Pd", "Pd", "Pd", "Pd", "Pd", "Pd", "Pd", "Pd", "Pd", "Pd", "Pd", "Pd", "Pd"], "cell": [[7.8162, 0.0, 0.0], [0.0, 8.738777, 0.0], [-1.921483, 1.092347, 19.982565]], "positions": [[0.098001, 1.36232, 15.302507], [1.960541, 2.722355, 16.6615], [0.021669, 4.296834, 17.429208], [0.025949, 1.670379, 18.233925], [1.962739, 3.43988, 19.245383], [5.871813, 0.806605, 19.976081], [1.924557, 1.465691, 0.897524], [3.886894, 3.299066, 1.841419], [3.888423, 0.634448, 2.725776], [1.935182, 2.364273, 3.389622], [1.94355, 8.637253, 4.562911], [1.953807, 3.021296, 14.140314], [3.943622, 4.729023, 13.583233], [-0.006078, 2.061867, 12.581807], [1.949865, 3.849501, 11.667485], [1.950056, 1.189116, 10.879069], [-0.01084, 2.951309, 9.975733], [1.947736, 4.69818, 9.076524], [1.946595, 2.047774, 8.291757], [3.90083, 3.839695, 7.359049], [-0.009045, 1.146517, 6.334074], [1.941694, 2.858608, 5.813108], [1.955975, 5.396675, 15.319829], [3.688712, 6.769829, 16.708369], [1.961573, 8.75269, 17.136399], [1.961426, 6.00111, 18.457945], [3.903006, 7.835459, 19.14403], [-0.011552, 5.209915, 20.105264], [3.886168, 5.877669, 0.973832], [5.845785, 7.655624, 1.797013], [5.848497, 5.028214, 2.800759], [3.888562, 6.760185, 3.428042], [3.893642, 4.260007, 4.569327], [3.91517, 7.41332, 14.290714], [5.860987, 9.103645, 13.55816], [1.951722, 6.41128, 12.6673], [3.903378, 8.183605, 11.73818], [3.914631, 5.564435, 10.899121], [1.948385, 7.300174, 10.025194], [3.901337, 9.054169, 9.103551], [3.903067, 6.414836, 8.308315], [5.858133, 8.203116, 7.38734], [1.948373, 5.522281, 6.320986], [3.897483, 7.249344, 5.844665], [3.815328, 1.361149, 15.300884], [5.869704, 2.767898, 16.675622], [3.90149, 4.295489, 17.429798], [3.89777, 1.670614, 18.233817], [5.871682, 3.4234, 19.223777], [1.963557, 0.808984, 19.98931], [5.847155, 1.465276, 0.896561], [-0.020945, 3.30545, 1.845721], [-0.019258, 0.638231, 2.747683], [5.839326, 2.363047, 3.387485], [5.845213, 8.635905, 4.562434], [5.860416, 2.984538, 14.197874], [-0.037052, 4.728549, 13.583417], [3.909609, 2.061549, 12.58103], [5.859352, 3.839509, 11.693906], [5.857991, 1.185141, 10.869049], [3.908872, 2.950989, 9.975699], [5.856542, 4.69749, 9.075313], [5.856875, 2.04623, 8.284045], [-0.009223, 3.841496, 7.360189], [3.898603, 1.153563, 6.34293], [5.855549, 2.85835, 5.809117], [5.865354, 5.510335, 15.483635], [0.231297, 6.772995, 16.709329], [5.866577, 8.600642, 16.739858], [5.869983, 6.016534, 18.292325], [0.022867, 7.835977, 19.144798], [3.939042, 5.209677, 20.104909], [-0.022097, 5.883731, 0.895658], [1.928623, 7.655779, 1.797733], [1.930012, 5.02882, 2.800313], [-0.020535, 6.754407, 3.40001], [-0.012829, 4.269793, 4.576128], [-0.010372, 7.412648, 14.291383], [1.95243, 9.073986, 13.556192], [5.86023, 6.437656, 12.689262], [-0.001989, 8.184165, 11.739276], [-0.014507, 5.565517, 10.897451], [5.85817, 7.304612, 10.023573], [-0.005002, 9.054906, 9.105073], [-0.007568, 6.416062, 8.302081], [1.941754, 8.20339, 7.389903], [5.848942, 5.522736, 6.316166], [-0.008637, 7.236025, 5.826392]]}}, {"cell": "Σ5(210) tilt boundary with one Sr", "site": "in place of one Pd, 0.0 Å from site 4, 12 neighbours at 2.97–3.01 Å and the next at 3.81", "energy_from_the_grain_eV": -1.394, "k_mesh": [4, 4, 2], "energy_eV": -611307.6980098496, "stress_GPa": [[0.7783, -0.0096, 0.065], [-0.0096, 0.7058, -0.0649], [0.065, -0.0649, -2.2925]], "total_site_moment_bohr_magnetons": 0.0, "start_made_by": "relaxation in the learned potential PET-OMat", "start_angstrom": {"symbols": ["Pd", "Pd", "Pd", "Pd", "Pd", "Pd", "Pd", "Pd", "Pd", "Pd", "Pd", "Pd", "Pd", "Pd", "Pd", "Pd", "Pd", "Pd", "Pd", "Pd", "Pd", "Pd", "Pd", "Pd", "Pd", "Pd", "Pd", "Pd", "Pd", "Pd", "Pd", "Pd", "Pd", "Pd", "Pd", "Pd", "Pd", "Pd", "Pd", "Pd", "Pd", "Pd", "Pd", "Pd", "Pd", "Pd", "Pd", "Pd", "Pd", "Pd", "Pd", "Pd", "Pd", "Pd", "Pd", "Pd", "Pd", "Pd", "Pd", "Pd", "Pd", "Pd", "Pd", "Pd", "Pd", "Pd", "Sr", "Pd", "Pd", "Pd", "Pd", "Pd", "Pd", "Pd", "Pd", "Pd", "Pd", "Pd", "Pd", "Pd", "Pd", "Pd", "Pd", "Pd", "Pd", "Pd", "Pd", "Pd"], "cell": [[7.8162, 0.0, 0.0], [0.0, 8.738777, 0.0], [-1.921483, 1.092347, 19.982565]], "positions": [[0.000607, 1.088569, 15.442686], [1.962935, 2.830123, 16.680602], [0.040464, 4.506241, 17.439624], [0.00373, 1.842721, 18.267689], [1.96323, 3.6209, 19.239723], [5.872664, 1.019971, 20.014476], [1.914949, 1.671994, 0.897133], [3.88732, 3.486707, 1.831445], [3.88864, 0.827461, 2.753823], [1.933298, 2.539951, 3.373823], [1.940649, 8.720049, 4.573562], [1.950917, 2.828628, 14.205539], [3.871419, 4.505539, 13.44934], [-0.005368, 1.845239, 12.61651], [1.95065, 3.6189, 11.64456], [1.950162, 1.016944, 10.86283], [-0.017783, 2.776306, 9.981594], [1.948404, 4.538711, 9.068804], [1.947791, 1.913869, 8.282193], [3.90116, 3.716237, 7.361504], [-0.009523, 1.064869, 6.361119], [1.944827, 2.775565, 5.812804], [1.956929, 5.418927, 15.440748], [3.791183, 7.18912, 16.701325], [1.96042, 8.971202, 17.324702], [1.961486, 6.216269, 18.333998], [3.91673, 8.025245, 19.193157], [0.008948, 5.405115, 20.084081], [3.886515, 6.055976, 0.917687], [5.846016, 7.853739, 1.812577], [5.842452, 5.198999, 2.790812], [3.887815, 6.923772, 3.375011], [3.893063, 4.344145, 4.585433], [3.786293, 7.187333, 14.17504], [5.860646, 8.810571, 13.621949], [1.951822, 6.22446, 12.546641], [3.904207, 8.025825, 11.68233], [3.905634, 5.403729, 10.824239], [1.949336, 7.161547, 9.955034], [3.904865, 8.911855, 9.078665], [3.901471, 6.284086, 8.258013], [5.852749, 8.095741, 7.345542], [1.942916, 5.430387, 6.355035], [3.896486, 7.150993, 5.806017], [3.913504, 1.08735, 15.442563], [5.868396, 2.718668, 16.701696], [3.882421, 4.506883, 17.44317], [3.920834, 1.842101, 18.268501], [5.872244, 3.665307, 19.181782], [1.964765, 1.019587, 20.044382], [5.858353, 1.672145, 0.897202], [-0.020519, 3.486854, 1.825897], [-0.019321, 0.824086, 2.7585], [5.842606, 2.53983, 3.373308], [5.846066, 8.718493, 4.572583], [5.860853, 2.718628, 14.180027], [0.032988, 4.506463, 13.447964], [3.908865, 1.846191, 12.617558], [5.858727, 3.661926, 11.699669], [5.858238, 1.021774, 10.888024], [3.916492, 2.776266, 9.981884], [5.856324, 4.540262, 9.074043], [5.85562, 1.910523, 8.280447], [-0.009434, 3.71526, 7.3615], [3.897996, 1.063031, 6.361641], [5.850643, 2.7749, 5.811371], [5.863326, 5.462639, 15.441731], [0.129003, 7.188091, 16.700849], [5.868699, 8.80899, 17.265067], [5.870256, 6.265317, 18.323311], [0.01099, 8.025633, 19.192884], [3.920302, 5.405272, 20.085206], [-0.02112, 6.061072, 0.929021], [1.92856, 7.853911, 1.812763], [1.934919, 5.199182, 2.790225], [-0.020316, 6.917821, 3.384224], [-0.014511, 4.338122, 4.584447], [0.118217, 7.188279, 14.174414], [1.953158, 8.971171, 13.568609], [5.858938, 6.27032, 12.558602], [-0.002983, 8.025331, 11.681787], [-0.005737, 5.403615, 10.824657], [5.857276, 7.168514, 9.944506], [-0.00846, 8.911718, 9.077648], [-0.006346, 6.283816, 8.258918], [1.946984, 8.096442, 7.352346], [5.853994, 5.43085, 6.354647], [-0.008611, 7.155652, 5.810494]]}, "relaxed_by_dft_angstrom": {"symbols": ["Pd", "Pd", "Pd", "Pd", "Pd", "Pd", "Pd", "Pd", "Pd", "Pd", "Pd", "Pd", "Pd", "Pd", "Pd", "Pd", "Pd", "Pd", "Pd", "Pd", "Pd", "Pd", "Pd", "Pd", "Pd", "Pd", "Pd", "Pd", "Pd", "Pd", "Pd", "Pd", "Pd", "Pd", "Pd", "Pd", "Pd", "Pd", "Pd", "Pd", "Pd", "Pd", "Pd", "Pd", "Pd", "Pd", "Pd", "Pd", "Pd", "Pd", "Pd", "Pd", "Pd", "Pd", "Pd", "Pd", "Pd", "Pd", "Pd", "Pd", "Pd", "Pd", "Pd", "Pd", "Pd", "Pd", "Sr", "Pd", "Pd", "Pd", "Pd", "Pd", "Pd", "Pd", "Pd", "Pd", "Pd", "Pd", "Pd", "Pd", "Pd", "Pd", "Pd", "Pd", "Pd", "Pd", "Pd", "Pd"], "cell": [[7.8162, 0.0, 0.0], [0.0, 8.738777, 0.0], [-1.921483, 1.092347, 19.982565]], "positions": [[0.002844, 1.101033, 15.443915], [1.962046, 2.831373, 16.679732], [0.041378, 4.509425, 17.431867], [0.0048, 1.843935, 18.267927], [1.962789, 3.622707, 19.238694], [5.872049, 1.01618, 20.011429], [1.914544, 1.669961, 0.895991], [3.887003, 3.483472, 1.833589], [3.888898, 0.822802, 2.761753], [1.93038, 2.535579, 3.373779], [1.940981, 8.71775, 4.569863], [1.951188, 2.824477, 14.201925], [3.870428, 4.504677, 13.459808], [-0.006003, 1.838366, 12.618709], [1.950284, 3.614716, 11.643831], [1.949529, 1.007791, 10.868454], [-0.018016, 2.775901, 9.985778], [1.948016, 4.547027, 9.066093], [1.948027, 1.92311, 8.287073], [3.903264, 3.72341, 7.365704], [-0.007664, 1.064946, 6.349746], [1.945921, 2.780068, 5.817993], [1.956551, 5.40679, 15.437309], [3.792853, 7.193426, 16.695893], [1.96053, 8.971136, 17.316555], [1.962041, 6.214208, 18.32943], [3.916894, 8.023078, 19.189687], [0.009467, 5.402876, 20.081287], [3.886332, 6.053496, 0.914874], [5.84529, 7.851468, 1.810797], [5.841591, 5.195744, 2.797994], [3.887918, 6.919214, 3.373261], [3.893516, 4.340266, 4.583918], [3.789781, 7.187683, 14.172362], [5.860107, 8.813911, 13.632437], [1.951255, 6.216785, 12.548489], [3.904765, 8.017431, 11.679205], [3.904791, 5.394732, 10.829031], [1.948782, 7.16158, 9.958698], [3.904955, 8.921949, 9.077024], [3.901556, 6.29468, 8.262222], [5.853458, 8.103038, 7.349612], [1.943942, 5.432484, 6.347911], [3.897389, 7.152409, 5.809703], [3.910033, 1.101237, 15.444211], [5.86966, 2.727423, 16.699903], [3.881552, 4.509228, 17.433675], [3.919526, 1.843183, 18.268066], [5.871745, 3.666031, 19.183795], [1.9639, 1.018262, 20.04437], [5.857266, 1.670277, 0.895364], [-0.020667, 3.487841, 1.825706], [-0.019555, 0.819179, 2.759895], [5.84472, 2.535372, 3.37227], [5.847612, 8.715384, 4.57122], [5.859902, 2.727232, 14.181237], [0.03309, 4.504455, 13.457887], [3.90805, 1.839406, 12.618773], [5.858033, 3.654752, 11.694986], [5.857566, 1.01091, 10.89526], [3.915752, 2.775837, 9.985924], [5.856038, 4.551471, 9.072124], [5.855579, 1.919838, 8.286463], [-0.010431, 3.722625, 7.365861], [3.89806, 1.064311, 6.348409], [5.853498, 2.777337, 5.815152], [5.864708, 5.46444, 15.442391], [0.129528, 7.192715, 16.695352], [5.869317, 8.815443, 17.262328], [5.870817, 6.261197, 18.317156], [0.010048, 8.023357, 19.189336], [3.91876, 5.403234, 20.081674], [-0.022022, 6.056571, 0.922839], [1.929282, 7.851112, 1.810226], [1.936329, 5.196069, 2.796537], [-0.02032, 6.914158, 3.379026], [-0.012793, 4.339861, 4.584653], [0.114469, 7.188277, 14.171683], [1.952708, 8.966419, 13.586915], [5.858509, 6.262063, 12.561535], [-0.004952, 8.017124, 11.67865], [-0.006102, 5.394772, 10.829244], [5.856705, 7.166285, 9.949529], [-0.008894, 8.922073, 9.076548], [-0.00649, 6.294732, 8.262786], [1.947252, 8.104256, 7.35581], [5.854456, 5.43296, 6.341206], [-0.006373, 7.157019, 5.812165]]}}, {"cell": "Σ5(210) tilt boundary with one Sr", "site": "interstitial, with the grains slid, 13 neighbours at 2.75–3.46 Å and the next at 3.75", "energy_from_the_grain_eV": -1.192, "k_mesh": [4, 4, 2], "energy_eV": -618293.0379385612, "stress_GPa": [[-1.5884, -0.3186, 0.2508], [-0.3186, -2.1881, -0.2264], [0.2508, -0.2264, -3.9102]], "total_site_moment_bohr_magnetons": 0.0, "start_made_by": "relaxation in the learned potential PET-OMat", "start_angstrom": {"symbols": ["Pd", "Pd", "Pd", "Pd", "Pd", "Pd", "Pd", "Pd", "Pd", "Pd", "Pd", "Pd", "Pd", "Pd", "Pd", "Pd", "Pd", "Pd", "Pd", "Pd", "Pd", "Pd", "Pd", "Pd", "Pd", "Pd", "Pd", "Pd", "Pd", "Pd", "Pd", "Pd", "Pd", "Pd", "Pd", "Pd", "Pd", "Pd", "Pd", "Pd", "Pd", "Pd", "Pd", "Pd", "Pd", "Pd", "Pd", "Pd", "Pd", "Pd", "Pd", "Pd", "Pd", "Pd", "Pd", "Pd", "Pd", "Pd", "Pd", "Pd", "Pd", "Pd", "Pd", "Pd", "Pd", "Pd", "Pd", "Pd", "Pd", "Pd", "Pd", "Pd", "Pd", "Pd", "Pd", "Pd", "Pd", "Pd", "Pd", "Pd", "Pd", "Pd", "Pd", "Pd", "Pd", "Pd", "Pd", "Pd", "Sr"], "cell": [[7.8162, 0.0, 0.0], [0.0, 8.738777, 0.0], [-1.921483, 1.092347, 19.982565]], "positions": [[-0.122238, 0.554818, 15.039092], [-0.012066, 2.989518, 15.84798], [-0.346893, 5.027223, 17.471312], [-0.000947, 2.390958, 18.37365], [1.979115, 3.988209, 19.124985], [5.852455, 1.371939, 20.090109], [1.921815, 2.048803, 0.939832], [3.881877, 3.855244, 1.829465], [3.895403, 1.210103, 2.884429], [1.940528, 2.913072, 3.380897], [1.942695, 8.7229, 4.636227], [2.003577, 2.272894, 14.249957], [3.919044, 4.065645, 13.410541], [0.051003, 1.469454, 12.505729], [1.991273, 3.246997, 11.665957], [1.977969, 0.620882, 10.830697], [0.036981, 2.40562, 9.935879], [1.975024, 4.166914, 9.058574], [1.971143, 1.550394, 8.248895], [3.922435, 3.365765, 7.343054], [0.007112, 0.72221, 6.418554], [1.96673, 2.452659, 5.790014], [3.221365, 7.66618, 16.624591], [5.776118, 7.424353, 15.86909], [1.831566, 9.942264, 16.856728], [1.970362, 6.502382, 18.557674], [3.854237, 8.388069, 19.168178], [-0.011483, 5.756607, 20.145712], [3.886736, 6.432765, 1.014751], [5.839271, 8.221214, 1.839092], [5.842664, 5.583985, 2.930879], [3.893284, 7.322974, 3.417993], [3.899513, 4.327484, 4.625039], [3.924563, 6.687897, 14.218543], [5.82142, 8.477829, 13.352004], [1.995285, 5.84105, 12.586202], [3.898101, 7.608525, 11.661824], [3.919878, 5.00899, 10.808207], [1.969606, 6.770723, 9.947936], [3.923456, 8.533503, 9.071884], [3.926416, 5.926846, 8.256357], [5.878497, 7.731664, 7.359205], [1.964782, 5.093794, 6.40511], [3.923451, 6.814496, 5.803616], [4.083587, 0.936548, 15.285378], [5.310398, 3.058475, 16.639713], [4.290602, 5.319786, 17.516361], [3.738935, 2.188427, 18.366942], [5.789117, 3.978478, 19.258755], [1.957129, 1.419624, 20.124013], [5.810891, 2.038997, 0.941637], [-0.012982, 3.871296, 1.869803], [-0.028776, 1.208662, 2.841456], [5.840949, 2.92735, 3.377947], [5.861871, 8.724017, 4.631983], [5.882635, 2.40218, 14.106801], [0.091542, 4.097349, 13.386157], [3.900221, 1.467462, 12.529375], [5.892241, 3.256173, 11.600674], [5.881432, 0.637003, 10.805234], [3.918028, 2.402456, 9.936545], [5.882142, 4.175043, 9.058112], [5.880318, 1.558283, 8.2503], [0.015213, 3.366079, 7.343548], [3.919154, 0.721938, 6.411333], [5.875369, 2.454652, 5.785596], [5.947036, 4.974918, 15.088898], [0.485203, 7.492798, 16.751201], [5.963555, 9.438489, 17.454605], [6.010379, 6.960581, 18.469593], [0.156332, 8.512005, 19.203758], [3.958195, 5.795271, 20.185548], [0.00548, 6.45046, 1.003077], [1.937778, 8.247298, 1.858738], [1.945837, 5.581951, 2.926991], [-0.017461, 7.321742, 3.410108], [-0.001509, 4.325562, 4.633385], [0.047943, 6.695036, 14.256473], [2.029041, 8.408775, 13.584784], [5.889622, 5.838705, 12.525906], [0.051716, 7.615011, 11.70174], [0.044227, 5.011765, 10.815871], [5.887865, 6.776461, 9.965843], [0.021926, 8.531997, 9.085079], [0.015932, 5.925153, 8.254614], [1.965889, 7.730915, 7.349703], [5.870275, 5.091766, 6.404721], [0.010336, 6.812567, 5.798525], [2.17209, 4.813861, 15.776989]]}, "relaxed_by_dft_angstrom": {"symbols": ["Pd", "Pd", "Pd", "Pd", "Pd", "Pd", "Pd", "Pd", "Pd", "Pd", "Pd", "Pd", "Pd", "Pd", "Pd", "Pd", "Pd", "Pd", "Pd", "Pd", "Pd", "Pd", "Pd", "Pd", "Pd", "Pd", "Pd", "Pd", "Pd", "Pd", "Pd", "Pd", "Pd", "Pd", "Pd", "Pd", "Pd", "Pd", "Pd", "Pd", "Pd", "Pd", "Pd", "Pd", "Pd", "Pd", "Pd", "Pd", "Pd", "Pd", "Pd", "Pd", "Pd", "Pd", "Pd", "Pd", "Pd", "Pd", "Pd", "Pd", "Pd", "Pd", "Pd", "Pd", "Pd", "Pd", "Pd", "Pd", "Pd", "Pd", "Pd", "Pd", "Pd", "Pd", "Pd", "Pd", "Pd", "Pd", "Pd", "Pd", "Pd", "Pd", "Pd", "Pd", "Pd", "Pd", "Pd", "Pd", "Sr"], "cell": [[7.8162, 0.0, 0.0], [0.0, 8.738777, 0.0], [-1.921483, 1.092347, 19.982565]], "positions": [[-0.112325, 0.56845, 15.050624], [0.015797, 3.01373, 15.830956], [-0.281201, 5.019987, 17.494649], [-0.022396, 2.37368, 18.364757], [1.961548, 4.001253, 19.112704], [5.846871, 1.404411, 20.108361], [1.927942, 2.060662, 0.931892], [3.88651, 3.858538, 1.827774], [3.891752, 1.20639, 2.912799], [1.940027, 2.916917, 3.377985], [1.942381, 8.700241, 4.642152], [2.021821, 2.277076, 14.248112], [3.923195, 4.07352, 13.407678], [0.053307, 1.47167, 12.507897], [1.993715, 3.244273, 11.661588], [1.979614, 0.614636, 10.831698], [0.037267, 2.405325, 9.939322], [1.971249, 4.1696, 9.050108], [1.969964, 1.548438, 8.251313], [3.919589, 3.361953, 7.33793], [0.006033, 0.713302, 6.408887], [1.965909, 2.434183, 5.790545], [3.213272, 7.669818, 16.624248], [5.78171, 7.448542, 15.855258], [1.831077, 9.954644, 16.862768], [1.97398, 6.523306, 18.567515], [3.848937, 8.40845, 19.163967], [-0.003617, 5.78259, 20.164923], [3.889798, 6.449689, 1.016088], [5.834297, 8.230745, 1.83948], [5.845408, 5.578988, 2.948764], [3.892121, 7.314965, 3.423479], [3.902622, 4.312113, 4.627927], [3.922945, 6.701089, 14.221631], [5.833327, 8.489679, 13.348088], [1.99659, 5.838673, 12.587737], [3.899135, 7.603243, 11.660181], [3.917253, 5.003206, 10.805262], [1.968189, 6.767332, 9.947278], [3.921687, 8.534389, 9.067215], [3.924127, 5.922791, 8.259312], [5.879053, 7.726204, 7.362029], [1.961988, 5.085038, 6.385018], [3.924125, 6.799293, 5.812606], [4.088492, 0.938948, 15.296326], [5.3626, 3.038292, 16.657572], [4.259506, 5.286037, 17.510977], [3.725784, 2.213642, 18.360987], [5.802889, 4.001878, 19.257492], [1.950686, 1.432081, 20.129027], [5.801749, 2.056053, 0.929045], [-0.014702, 3.878546, 1.865238], [-0.024949, 1.204478, 2.859019], [5.844425, 2.921276, 3.375225], [5.863156, 8.703164, 4.636463], [5.882914, 2.407897, 14.108307], [0.083837, 4.101559, 13.378674], [3.905322, 1.467674, 12.526064], [5.888873, 3.252586, 11.596188], [5.880715, 0.632878, 10.799876], [3.915532, 2.403303, 9.930452], [5.882607, 4.174021, 9.050181], [5.879424, 1.554613, 8.250555], [0.015654, 3.358904, 7.341821], [3.918195, 0.711535, 6.399114], [5.872792, 2.437275, 5.788185], [5.933634, 4.980831, 15.108547], [0.494536, 7.4983, 16.748054], [5.910176, 9.414272, 17.502698], [5.994491, 6.918888, 18.457943], [0.143438, 8.509769, 19.189521], [3.952989, 5.814547, 20.193671], [0.004221, 6.469934, 0.982635], [1.940343, 8.251444, 1.854395], [1.94418, 5.578394, 2.9395], [-0.016423, 7.315928, 3.398507], [-0.004613, 4.305717, 4.636087], [0.045575, 6.692228, 14.258488], [2.021603, 8.416211, 13.567758], [5.885281, 5.839825, 12.529964], [0.05015, 7.605875, 11.699271], [0.041851, 5.008041, 10.815828], [5.886843, 6.772623, 9.96824], [0.022071, 8.532859, 9.082204], [0.016417, 5.92181, 8.252479], [1.963152, 7.725979, 7.349303], [5.872117, 5.082478, 6.39428], [0.007728, 6.801047, 5.795189], [2.188971, 4.822515, 15.7584]]}}, {"cell": "clean Σ9(221) tilt boundary", "k_mesh": [4, 4, 2], "energy_eV": -670623.1949823946, "stress_GPa": [[1.4037, -0.0, 0.0], [-0.0, 0.1951, 0.0384], [0.0, 0.0384, -0.5038]], "total_site_moment_bohr_magnetons": 0.0, "start_made_by": "relaxation in the learned potential PET-OMat", "start_angstrom": {"symbols": ["Pd", "Pd", "Pd", "Pd", "Pd", "Pd", "Pd", "Pd", "Pd", "Pd", "Pd", "Pd", "Pd", "Pd", "Pd", "Pd", "Pd", "Pd", "Pd", "Pd", "Pd", "Pd", "Pd", "Pd", "Pd", "Pd", "Pd", "Pd", "Pd", "Pd", "Pd", "Pd", "Pd", "Pd", "Pd", "Pd", "Pd", "Pd", "Pd", "Pd", "Pd", "Pd", "Pd", "Pd", "Pd", "Pd", "Pd", "Pd", "Pd", "Pd", "Pd", "Pd", "Pd", "Pd", "Pd", "Pd", "Pd", "Pd", "Pd", "Pd", "Pd", "Pd", "Pd", "Pd", "Pd", "Pd", "Pd", "Pd", "Pd", "Pd", "Pd", "Pd", "Pd", "Pd", "Pd", "Pd", "Pd", "Pd", "Pd", "Pd", "Pd", "Pd", "Pd", "Pd", "Pd", "Pd", "Pd", "Pd", "Pd", "Pd", "Pd", "Pd", "Pd", "Pd", "Pd", "Pd"], "cell": [[8.290332, -0.0, -0.0], [0.0, 8.290332, -0.0], [-0.0, -0.829033, 21.45435]], "positions": [[0.69527, 4.89909, 16.166344], [2.076992, 0.810396, 17.327598], [0.69527, 3.049759, 17.936848], [2.076992, 5.432188, 18.452861], [0.69527, -0.615009, 19.150473], [2.076992, 1.679706, 19.903802], [0.69527, 4.024888, 20.475578], [2.076992, 6.334565, 21.094363], [0.69527, 1.134048, 0.386601], [2.076992, 3.443725, 1.005386], [0.69527, 5.788907, 1.577162], [2.076992, 8.083622, 2.330491], [0.69527, 2.036425, 3.028103], [2.076992, 4.418855, 3.544117], [0.69527, 6.658217, 4.153366], [2.076992, 2.569524, 5.31462], [2.076992, 7.167087, 15.620691], [0.69527, 1.235042, 15.027738], [2.076992, 3.478372, 14.340976], [0.69527, 5.801239, 13.632337], [2.076992, -0.168265, 13.031997], [0.69527, 2.124905, 12.386437], [2.076992, 4.421318, 11.703993], [0.69527, 6.730437, 11.05559], [2.076992, 0.738176, 10.425375], [0.69527, 3.047296, 9.776971], [2.076992, 5.343708, 9.094527], [0.69527, 7.636878, 8.448967], [2.076992, 1.667375, 7.848627], [0.69527, 3.990242, 7.139988], [2.076992, 6.233572, 6.453226], [0.69527, 0.301526, 5.860273], [3.458714, 4.89909, 16.166344], [4.840436, 0.810396, 17.327598], [3.458714, 3.049759, 17.936848], [4.840436, 5.432188, 18.452861], [3.458714, -0.615009, 19.150473], [4.840436, 1.679706, 19.903802], [3.458714, 4.024888, 20.475578], [4.840436, 6.334565, 21.094363], [3.458714, 1.134048, 0.386601], [4.840436, 3.443725, 1.005386], [3.458714, 5.788907, 1.577162], [4.840436, 8.083622, 2.330491], [3.458714, 2.036425, 3.028103], [4.840436, 4.418855, 3.544117], [3.458714, 6.658217, 4.153366], [4.840436, 2.569524, 5.31462], [4.840436, 7.167087, 15.620691], [3.458714, 1.235042, 15.027738], [4.840436, 3.478372, 14.340976], [3.458714, 5.801239, 13.632337], [4.840436, -0.168265, 13.031997], [3.458714, 2.124905, 12.386437], [4.840436, 4.421318, 11.703993], [3.458714, 6.730437, 11.05559], [4.840436, 0.738176, 10.425375], [3.458714, 3.047296, 9.776971], [4.840436, 5.343708, 9.094527], [3.458714, 7.636878, 8.448967], [4.840436, 1.667375, 7.848627], [3.458714, 3.990242, 7.139988], [4.840436, 6.233572, 6.453226], [3.458714, 0.301526, 5.860273], [6.222158, 4.89909, 16.166344], [7.60388, 0.810396, 17.327598], [6.222158, 3.049759, 17.936848], [7.60388, 5.432188, 18.452861], [6.222158, -0.615009, 19.150473], [7.60388, 1.679706, 19.903802], [6.222158, 4.024888, 20.475578], [7.60388, 6.334565, 21.094363], [6.222158, 1.134048, 0.386601], [7.60388, 3.443725, 1.005386], [6.222158, 5.788907, 1.577162], [7.60388, 8.083622, 2.330491], [6.222158, 2.036425, 3.028103], [7.60388, 4.418855, 3.544117], [6.222158, 6.658217, 4.153366], [7.60388, 2.569524, 5.31462], [7.60388, 7.167087, 15.620691], [6.222158, 1.235042, 15.027738], [7.60388, 3.478372, 14.340976], [6.222158, 5.801239, 13.632337], [7.60388, -0.168265, 13.031997], [6.222158, 2.124905, 12.386437], [7.60388, 4.421318, 11.703993], [6.222158, 6.730437, 11.05559], [7.60388, 0.738176, 10.425375], [6.222158, 3.047296, 9.776971], [7.60388, 5.343708, 9.094527], [6.222158, 7.636878, 8.448967], [7.60388, 1.667375, 7.848627], [6.222158, 3.990242, 7.139988], [7.60388, 6.233572, 6.453226], [6.222158, 0.301526, 5.860273]]}, "relaxed_by_dft_angstrom": {"symbols": ["Pd", "Pd", "Pd", "Pd", "Pd", "Pd", "Pd", "Pd", "Pd", "Pd", "Pd", "Pd", "Pd", "Pd", "Pd", "Pd", "Pd", "Pd", "Pd", "Pd", "Pd", "Pd", "Pd", "Pd", "Pd", "Pd", "Pd", "Pd", "Pd", "Pd", "Pd", "Pd", "Pd", "Pd", "Pd", "Pd", "Pd", "Pd", "Pd", "Pd", "Pd", "Pd", "Pd", "Pd", "Pd", "Pd", "Pd", "Pd", "Pd", "Pd", "Pd", "Pd", "Pd", "Pd", "Pd", "Pd", "Pd", "Pd", "Pd", "Pd", "Pd", "Pd", "Pd", "Pd", "Pd", "Pd", "Pd", "Pd", "Pd", "Pd", "Pd", "Pd", "Pd", "Pd", "Pd", "Pd", "Pd", "Pd", "Pd", "Pd", "Pd", "Pd", "Pd", "Pd", "Pd", "Pd", "Pd", "Pd", "Pd", "Pd", "Pd", "Pd", "Pd", "Pd", "Pd", "Pd"], "cell": [[8.290332, 0.0, 0.0], [0.0, 8.290332, 0.0], [0.0, -0.829033, 21.45435]], "positions": [[0.69527, 4.89909, 16.166344], [2.076992, 0.810396, 17.327598], [0.69527, 3.049759, 17.936848], [2.076992, 5.432188, 18.452861], [0.69527, -0.615009, 19.150473], [2.076992, 1.679706, 19.903802], [0.69527, 4.024888, 20.475578], [2.076992, 6.334565, 21.094363], [0.69527, 1.134048, 0.386601], [2.076992, 3.443725, 1.005386], [0.69527, 5.788907, 1.577162], [2.076992, 8.083622, 2.330491], [0.69527, 2.036425, 3.028103], [2.076992, 4.418855, 3.544117], [0.69527, 6.658217, 4.153366], [2.076992, 2.569524, 5.31462], [2.076992, 7.167087, 15.620691], [0.69527, 1.235042, 15.027738], [2.076992, 3.478372, 14.340976], [0.69527, 5.801239, 13.632337], [2.076992, -0.168265, 13.031997], [0.69527, 2.124905, 12.386437], [2.076992, 4.421318, 11.703993], [0.69527, 6.730437, 11.05559], [2.076992, 0.738176, 10.425375], [0.69527, 3.047296, 9.776971], [2.076992, 5.343708, 9.094527], [0.69527, 7.636878, 8.448967], [2.076992, 1.667375, 7.848627], [0.69527, 3.990242, 7.139988], [2.076992, 6.233572, 6.453226], [0.69527, 0.301526, 5.860273], [3.458714, 4.89909, 16.166344], [4.840436, 0.810396, 17.327598], [3.458714, 3.049759, 17.936848], [4.840436, 5.432188, 18.452861], [3.458714, -0.615009, 19.150473], [4.840436, 1.679706, 19.903802], [3.458714, 4.024888, 20.475578], [4.840436, 6.334565, 21.094363], [3.458714, 1.134048, 0.386601], [4.840436, 3.443725, 1.005386], [3.458714, 5.788907, 1.577162], [4.840436, 8.083622, 2.330491], [3.458714, 2.036425, 3.028103], [4.840436, 4.418855, 3.544117], [3.458714, 6.658217, 4.153366], [4.840436, 2.569524, 5.31462], [4.840436, 7.167087, 15.620691], [3.458714, 1.235042, 15.027738], [4.840436, 3.478372, 14.340976], [3.458714, 5.801239, 13.632337], [4.840436, -0.168265, 13.031997], [3.458714, 2.124905, 12.386437], [4.840436, 4.421318, 11.703993], [3.458714, 6.730437, 11.05559], [4.840436, 0.738176, 10.425375], [3.458714, 3.047296, 9.776971], [4.840436, 5.343708, 9.094527], [3.458714, 7.636878, 8.448967], [4.840436, 1.667375, 7.848627], [3.458714, 3.990242, 7.139988], [4.840436, 6.233572, 6.453226], [3.458714, 0.301526, 5.860273], [6.222158, 4.89909, 16.166344], [7.60388, 0.810396, 17.327598], [6.222158, 3.049759, 17.936848], [7.60388, 5.432188, 18.452861], [6.222158, -0.615009, 19.150473], [7.60388, 1.679706, 19.903802], [6.222158, 4.024888, 20.475578], [7.60388, 6.334565, 21.094363], [6.222158, 1.134048, 0.386601], [7.60388, 3.443725, 1.005386], [6.222158, 5.788907, 1.577162], [7.60388, 8.083622, 2.330491], [6.222158, 2.036425, 3.028103], [7.60388, 4.418855, 3.544117], [6.222158, 6.658217, 4.153366], [7.60388, 2.569524, 5.31462], [7.60388, 7.167087, 15.620691], [6.222158, 1.235042, 15.027738], [7.60388, 3.478372, 14.340976], [6.222158, 5.801239, 13.632337], [7.60388, -0.168265, 13.031997], [6.222158, 2.124905, 12.386437], [7.60388, 4.421318, 11.703993], [6.222158, 6.730437, 11.05559], [7.60388, 0.738176, 10.425375], [6.222158, 3.047296, 9.776971], [7.60388, 5.343708, 9.094527], [6.222158, 7.636878, 8.448967], [7.60388, 1.667375, 7.848627], [6.222158, 3.990242, 7.139988], [7.60388, 6.233572, 6.453226], [6.222158, 0.301526, 5.860273]]}}, {"cell": "Σ9(221) tilt boundary with one Sr", "site": "in place of one Pd, 0.5 Å from site 3, with like sites only 2.76 Å apart, 13 neighbours at 2.69–3.36 Å and the next at 3.62", "energy_from_the_grain_eV": -1.011, "k_mesh": [4, 4, 2], "energy_eV": -667194.4779896347, "stress_GPa": [[0.0077, -0.0, -0.0], [-0.0, -1.2378, -0.2867], [-0.0, -0.2867, -1.8844]], "total_site_moment_bohr_magnetons": 0.0, "start_made_by": "relaxation in the learned potential PET-OMat", "start_angstrom": {"symbols": ["Pd", "Pd", "Pd", "Pd", "Pd", "Pd", "Pd", "Pd", "Pd", "Pd", "Pd", "Pd", "Pd", "Pd", "Pd", "Pd", "Pd", "Pd", "Pd", "Pd", "Pd", "Pd", "Pd", "Pd", "Pd", "Pd", "Pd", "Pd", "Pd", "Pd", "Pd", "Pd", "Pd", "Pd", "Pd", "Pd", "Pd", "Pd", "Pd", "Pd", "Pd", "Pd", "Pd", "Pd", "Pd", "Pd", "Pd", "Pd", "Pd", "Pd", "Pd", "Pd", "Pd", "Pd", "Pd", "Pd", "Pd", "Pd", "Pd", "Pd", "Pd", "Pd", "Pd", "Pd", "Pd", "Pd", "Pd", "Pd", "Pd", "Pd", "Pd", "Pd", "Pd", "Pd", "Pd", "Pd", "Pd", "Pd", "Pd", "Pd", "Sr", "Pd", "Pd", "Pd", "Pd", "Pd", "Pd", "Pd", "Pd", "Pd", "Pd", "Pd", "Pd", "Pd", "Pd", "Pd"], "cell": [[8.290332, 0.0, 0.0], [0.0, 8.290332, 0.0], [0.0, -0.829033, 21.45435]], "positions": [[0.744264, 4.647068, 16.128844], [2.052155, 0.863356, 17.296084], [0.806608, 3.159118, 18.148972], [2.074533, 5.56608, 18.364506], [0.664857, -0.525474, 19.126636], [2.091388, 1.697542, 19.959347], [0.715842, 4.091271, 20.58748], [2.076849, 6.399369, 21.069738], [0.697681, 1.176066, 0.420355], [2.086681, 3.48016, 1.040851], [0.696428, 5.845758, 1.613831], [2.077747, 8.118336, 2.343636], [0.69866, 2.067233, 3.053186], [2.080311, 4.446794, 3.56308], [0.69795, 6.685689, 4.160192], [2.078801, 2.579016, 5.318158], [2.130811, 7.098347, 15.624555], [0.717312, 1.224832, 14.974743], [2.102233, 3.429727, 14.221418], [0.695464, 5.754021, 13.64882], [2.069853, -0.224077, 13.032023], [0.692444, 2.058971, 12.333819], [2.079358, 4.385777, 11.656319], [0.695154, 6.701071, 11.060379], [2.075884, 0.694249, 10.391159], [0.693645, 3.017246, 9.756728], [2.076792, 5.327907, 9.081342], [0.696033, 7.609985, 8.432457], [2.077663, 1.64954, 7.832322], [0.695857, 3.983209, 7.140123], [2.079576, 6.221757, 6.437606], [0.697716, 0.30649, 5.860457], [3.459658, 4.782021, 16.110822], [4.867161, 0.863356, 17.296084], [3.459658, 3.077043, 17.990525], [4.844783, 5.56608, 18.364506], [3.459658, -0.536804, 19.128672], [4.827928, 1.697542, 19.959347], [3.459658, 4.096805, 20.461821], [4.842467, 6.399369, 21.069738], [3.459658, 1.159019, 0.414279], [4.832635, 3.48016, 1.040851], [3.459658, 5.833871, 1.56235], [4.841569, 8.118336, 2.343636], [3.459658, 2.06047, 3.043805], [4.839005, 4.446794, 3.56308], [3.459658, 6.678255, 4.141486], [4.840515, 2.579016, 5.318158], [4.788505, 7.098347, 15.624555], [3.459658, 1.195485, 14.998037], [4.817083, 3.429727, 14.221418], [3.459658, 5.761419, 13.595907], [4.849463, -0.224077, 13.032023], [3.459658, 2.052919, 12.319856], [4.839958, 4.385777, 11.656319], [3.459658, 6.706745, 11.033771], [4.843432, 0.694249, 10.391159], [3.459658, 3.015419, 9.742802], [4.842524, 5.327907, 9.081342], [3.459658, 7.61527, 8.421597], [4.841653, 1.64954, 7.832322], [3.459658, 3.983824, 7.133866], [4.83974, 6.221757, 6.437606], [3.459658, 0.304583, 5.844722], [6.175052, 4.647068, 16.128844], [7.604824, 1.250198, 17.317428], [6.112708, 3.159118, 18.148972], [7.604824, 5.384615, 18.553749], [6.254459, -0.525474, 19.126636], [7.604824, 1.743204, 19.980592], [6.203474, 4.091271, 20.58748], [7.604824, 6.412447, 21.112904], [6.221635, 1.176066, 0.420355], [7.604824, 3.484473, 1.074004], [6.222888, 5.845758, 1.613831], [7.604824, 8.130746, 2.359579], [6.220656, 2.067233, 3.053186], [7.604824, 4.450129, 3.594235], [6.221366, 6.685689, 4.160192], [7.604824, 2.569061, 5.327174], [7.604824, 7.106411, 16.148579], [6.202004, 1.224832, 14.974743], [7.604824, 3.426944, 14.265066], [6.223852, 5.754021, 13.64882], [7.604824, -0.228274, 13.05718], [6.226872, 2.058971, 12.333819], [7.604824, 4.391273, 11.688415], [6.224162, 6.701071, 11.060379], [7.604824, 0.692535, 10.393337], [6.225671, 3.017246, 9.756728], [7.604824, 5.325959, 9.095093], [6.223283, 7.609985, 8.432457], [7.604824, 1.648123, 7.840012], [6.223459, 3.983209, 7.140123], [7.604824, 6.220461, 6.445059], [6.2216, 0.30649, 5.860457]]}, "relaxed_by_dft_angstrom": {"symbols": ["Pd", "Pd", "Pd", "Pd", "Pd", "Pd", "Pd", "Pd", "Pd", "Pd", "Pd", "Pd", "Pd", "Pd", "Pd", "Pd", "Pd", "Pd", "Pd", "Pd", "Pd", "Pd", "Pd", "Pd", "Pd", "Pd", "Pd", "Pd", "Pd", "Pd", "Pd", "Pd", "Pd", "Pd", "Pd", "Pd", "Pd", "Pd", "Pd", "Pd", "Pd", "Pd", "Pd", "Pd", "Pd", "Pd", "Pd", "Pd", "Pd", "Pd", "Pd", "Pd", "Pd", "Pd", "Pd", "Pd", "Pd", "Pd", "Pd", "Pd", "Pd", "Pd", "Pd", "Pd", "Pd", "Pd", "Pd", "Pd", "Pd", "Pd", "Pd", "Pd", "Pd", "Pd", "Pd", "Pd", "Pd", "Pd", "Pd", "Pd", "Sr", "Pd", "Pd", "Pd", "Pd", "Pd", "Pd", "Pd", "Pd", "Pd", "Pd", "Pd", "Pd", "Pd", "Pd", "Pd"], "cell": [[8.290332, 0.0, 0.0], [0.0, 8.290332, 0.0], [0.0, -0.829033, 21.45435]], "positions": [[0.747395, 4.63676, 16.127696], [2.057532, 0.85875, 17.296138], [0.790821, 3.143208, 18.142045], [2.078716, 5.546281, 18.374832], [0.671207, -0.533513, 19.131694], [2.089848, 1.6966, 19.958714], [0.716194, 4.089537, 20.582287], [2.076661, 6.395343, 21.075439], [0.697711, 1.178328, 0.41905], [2.08639, 3.483571, 1.043896], [0.696681, 5.845637, 1.6125], [2.078895, 8.129315, 2.33739], [0.698833, 2.077975, 3.058895], [2.078729, 4.456846, 3.57254], [0.699572, 6.706131, 4.151645], [2.07999, 2.577778, 5.321009], [2.125093, 7.103389, 15.621837], [0.717129, 1.219088, 14.977758], [2.103471, 3.434719, 14.216067], [0.693683, 5.757572, 13.647569], [2.070848, -0.219131, 13.026798], [0.691286, 2.064897, 12.33392], [2.079454, 4.390186, 11.653028], [0.692853, 6.697768, 11.056792], [2.075944, 0.69492, 10.399581], [0.693481, 3.014708, 9.753414], [2.076107, 5.325893, 9.074662], [0.696072, 7.606983, 8.4355], [2.077683, 1.645492, 7.836096], [0.695663, 3.982202, 7.141987], [2.078724, 6.222293, 6.428446], [0.696392, 0.310398, 5.86755], [3.459658, 4.790695, 16.112197], [4.861784, 0.85875, 17.296138], [3.459658, 3.072287, 17.990053], [4.8406, 5.546281, 18.374832], [3.459658, -0.544672, 19.123349], [4.829468, 1.6966, 19.958714], [3.459658, 4.090887, 20.463888], [4.842655, 6.395343, 21.075439], [3.459658, 1.159116, 0.405318], [4.832926, 3.483571, 1.043896], [3.459658, 5.832897, 1.563353], [4.840421, 8.129315, 2.33739], [3.459658, 2.078199, 3.042141], [4.840587, 4.456846, 3.57254], [3.459658, 6.695781, 4.134228], [4.839326, 2.577778, 5.321009], [4.794223, 7.103389, 15.621837], [3.459658, 1.199005, 14.994119], [4.815845, 3.434719, 14.216067], [3.459658, 5.768547, 13.591606], [4.848468, -0.219131, 13.026798], [3.459658, 2.062202, 12.319373], [4.839862, 4.390186, 11.653028], [3.459658, 6.703279, 11.02658], [4.843372, 0.69492, 10.399581], [3.459658, 3.014813, 9.734458], [4.843209, 5.325893, 9.074662], [3.459658, 7.612234, 8.424357], [4.841633, 1.645492, 7.836096], [3.459658, 3.984041, 7.132404], [4.840592, 6.222293, 6.428446], [3.459658, 0.305944, 5.854483], [6.171921, 4.63676, 16.127696], [7.604824, 1.201381, 17.332378], [6.128495, 3.143208, 18.142045], [7.604824, 5.385763, 18.547575], [6.248109, -0.533513, 19.131694], [7.604824, 1.741581, 19.99566], [6.203122, 4.089537, 20.582287], [7.604824, 6.409722, 21.117787], [6.221605, 1.178328, 0.41905], [7.604824, 3.488086, 1.080945], [6.222635, 5.845637, 1.6125], [7.604824, 8.140497, 2.354674], [6.220483, 2.077975, 3.058895], [7.604824, 4.46354, 3.601995], [6.219744, 6.706131, 4.151645], [7.604824, 2.574701, 5.330286], [7.604824, 7.087401, 16.136122], [6.202187, 1.219088, 14.977758], [7.604824, 3.422195, 14.265393], [6.225633, 5.757572, 13.647569], [7.604824, -0.223434, 13.058735], [6.22803, 2.064897, 12.33392], [7.604824, 4.391545, 11.693879], [6.226463, 6.697768, 11.056792], [7.604824, 0.692319, 10.402286], [6.225835, 3.014708, 9.753414], [7.604824, 5.322308, 9.092351], [6.223244, 7.606983, 8.4355], [7.604824, 1.644044, 7.844542], [6.223653, 3.982202, 7.141987], [7.604824, 6.220765, 6.434995], [6.222924, 0.310398, 5.86755]]}}, {"cell": "Σ9(221) tilt boundary with one Sr", "site": "in place of one Pd, 0.5 Å from site 2, with like sites only 2.76 Å apart, 15 neighbours at 2.68–3.62 Å and the next at 3.91", "energy_from_the_grain_eV": -0.985, "k_mesh": [4, 4, 2], "energy_eV": -667194.4523380413, "stress_GPa": [[-0.0083, -0.0, -0.0], [-0.0, -1.3617, 0.5151], [-0.0, 0.5151, -1.8732]], "total_site_moment_bohr_magnetons": 0.0, "start_made_by": "relaxation in the learned potential PET-OMat", "start_angstrom": {"symbols": ["Pd", "Pd", "Pd", "Pd", "Pd", "Pd", "Pd", "Pd", "Pd", "Pd", "Pd", "Pd", "Pd", "Pd", "Pd", "Pd", "Pd", "Pd", "Pd", "Pd", "Pd", "Pd", "Pd", "Pd", "Pd", "Pd", "Pd", "Pd", "Pd", "Pd", "Pd", "Pd", "Pd", "Pd", "Pd", "Pd", "Pd", "Pd", "Pd", "Pd", "Pd", "Pd", "Pd", "Pd", "Pd", "Pd", "Pd", "Pd", "Pd", "Pd", "Pd", "Pd", "Pd", "Pd", "Pd", "Pd", "Pd", "Pd", "Pd", "Pd", "Pd", "Pd", "Pd", "Pd", "Pd", "Pd", "Pd", "Pd", "Pd", "Pd", "Pd", "Pd", "Pd", "Pd", "Pd", "Pd", "Pd", "Sr", "Pd", "Pd", "Pd", "Pd", "Pd", "Pd", "Pd", "Pd", "Pd", "Pd", "Pd", "Pd", "Pd", "Pd", "Pd", "Pd", "Pd", "Pd"], "cell": [[8.290332, 0.0, 0.0], [0.0, 8.290332, 0.0], [0.0, -0.829033, 21.45435]], "positions": [[0.695425, 4.905908, 16.163901], [2.076895, 0.866335, 17.301512], [0.696942, 3.097748, 17.943729], [2.077381, 5.487679, 18.42873], [0.693052, -0.553775, 19.119972], [2.077388, 1.748736, 19.874553], [0.695337, 4.08214, 20.483723], [2.078625, 6.395065, 21.041685], [0.692281, 1.2238, 0.326526], [2.069282, 3.525699, 1.007063], [0.6962, 5.852384, 1.596573], [2.103798, 8.157278, 2.197921], [0.717279, 2.070403, 2.962378], [2.130633, 4.507419, 3.570053], [0.749573, 6.950277, 4.103162], [2.052073, 2.494805, 5.275902], [2.077924, 7.171843, 15.637943], [0.697329, 1.21829, 15.017467], [2.07815, 3.465715, 14.354256], [0.696238, 5.781169, 13.650059], [2.080844, -0.201587, 13.036743], [0.699039, 2.097186, 12.413848], [2.078174, 4.390154, 11.717618], [0.696976, 6.669631, 11.084286], [2.085639, 0.696383, 10.459253], [0.698148, 3.003108, 9.814098], [2.07838, 5.265701, 9.064286], [0.713531, 7.552045, 8.557296], [2.09043, 1.643064, 7.910507], [0.666539, 3.884939, 7.108566], [2.075709, 6.08326, 6.360068], [0.802397, 0.18316, 6.101411], [3.459658, 4.91072, 16.15208], [4.842421, 0.866335, 17.301512], [3.459658, 3.095027, 17.925861], [4.841935, 5.487679, 18.42873], [3.459658, -0.552343, 19.106928], [4.841929, 1.748736, 19.874553], [3.459658, 4.078415, 20.452472], [4.840691, 6.395065, 21.041685], [3.459658, 1.228864, 0.31292], [4.850034, 3.525699, 1.007063], [3.459658, 5.84545, 1.542951], [4.815519, 8.157278, 2.197921], [3.459658, 2.104252, 2.984786], [4.788683, 4.507419, 3.570053], [3.459658, 6.806517, 4.088101], [4.867243, 2.494805, 5.275902], [4.841393, 7.171843, 15.637943], [3.459658, 1.220014, 15.01063], [4.841167, 3.465715, 14.354256], [3.459658, 5.786484, 13.630746], [4.838472, -0.201587, 13.036743], [3.459658, 2.102201, 12.40288], [4.841142, 4.390154, 11.717618], [3.459658, 6.677949, 11.035924], [4.833677, 0.696383, 10.459253], [3.459658, 3.016403, 9.806953], [4.840937, 5.265701, 9.064286], [3.459658, 7.553593, 8.437249], [4.828887, 1.643064, 7.910507], [3.459658, 3.895528, 7.111897], [4.843607, 6.08326, 6.360068], [3.459658, 0.265335, 5.936663], [6.223892, 4.905908, 16.163901], [7.604824, 0.871713, 17.307938], [6.222374, 3.097748, 17.943729], [7.604824, 5.483078, 18.445106], [6.226264, -0.553775, 19.119972], [7.604824, 1.749973, 19.87823], [6.223979, 4.08214, 20.483723], [7.604824, 6.389205, 21.074303], [6.227035, 1.2238, 0.326526], [7.604824, 3.530717, 1.037622], [6.223116, 5.852384, 1.596573], [7.604824, 8.157613, 2.2397], [6.202038, 2.070403, 2.962378], [7.604824, 4.50817, 4.096603], [6.169744, 6.950277, 4.103162], [7.604824, 2.11139, 5.306642], [7.604824, 7.1709, 15.654819], [6.221987, 1.21829, 15.017467], [7.604824, 3.461112, 14.36304], [6.223078, 5.781169, 13.650059], [7.604824, -0.203559, 13.058385], [6.220278, 2.097186, 12.413848], [7.604824, 4.379258, 11.732014], [6.222341, 6.669631, 11.084286], [7.604824, 0.692947, 10.490765], [6.221169, 3.003108, 9.814098], [7.604824, 5.253479, 9.100464], [6.205785, 7.552045, 8.557296], [7.604824, 1.59871, 7.940573], [6.252777, 3.884939, 7.108566], [7.604824, 6.246455, 6.519634], [6.11692, 0.18316, 6.101411]]}, "relaxed_by_dft_angstrom": {"symbols": ["Pd", "Pd", "Pd", "Pd", "Pd", "Pd", "Pd", "Pd", "Pd", "Pd", "Pd", "Pd", "Pd", "Pd", "Pd", "Pd", "Pd", "Pd", "Pd", "Pd", "Pd", "Pd", "Pd", "Pd", "Pd", "Pd", "Pd", "Pd", "Pd", "Pd", "Pd", "Pd", "Pd", "Pd", "Pd", "Pd", "Pd", "Pd", "Pd", "Pd", "Pd", "Pd", "Pd", "Pd", "Pd", "Pd", "Pd", "Pd", "Pd", "Pd", "Pd", "Pd", "Pd", "Pd", "Pd", "Pd", "Pd", "Pd", "Pd", "Pd", "Pd", "Pd", "Pd", "Pd", "Pd", "Pd", "Pd", "Pd", "Pd", "Pd", "Pd", "Pd", "Pd", "Pd", "Pd", "Pd", "Pd", "Sr", "Pd", "Pd", "Pd", "Pd", "Pd", "Pd", "Pd", "Pd", "Pd", "Pd", "Pd", "Pd", "Pd", "Pd", "Pd", "Pd", "Pd", "Pd"], "cell": [[8.290332, 0.0, 0.0], [0.0, 8.290332, 0.0], [0.0, -0.829033, 21.45435]], "positions": [[0.694846, 4.915761, 16.166437], [2.077494, 0.847495, 17.305027], [0.697081, 3.086038, 17.931676], [2.077333, 5.475945, 18.429291], [0.6927, -0.562271, 19.123914], [2.076442, 1.750283, 19.874641], [0.693251, 4.07652, 20.485], [2.078748, 6.386737, 21.039629], [0.690929, 1.22272, 0.319591], [2.070202, 3.522852, 1.01203], [0.696185, 5.853381, 1.597482], [2.104551, 8.15858, 2.190364], [0.717557, 2.080976, 2.965929], [2.125261, 4.50858, 3.577607], [0.75013, 6.965178, 4.100178], [2.058229, 2.489576, 5.274657], [2.077952, 7.171723, 15.621629], [0.696667, 1.220182, 15.025466], [2.078516, 3.467971, 14.36166], [0.697472, 5.780674, 13.641537], [2.080348, -0.199184, 13.030681], [0.698888, 2.102241, 12.425132], [2.078589, 4.3883, 11.718707], [0.697043, 6.664675, 11.075085], [2.085496, 0.703171, 10.469361], [0.698093, 3.004673, 9.813176], [2.077074, 5.264242, 9.055895], [0.714593, 7.554079, 8.560245], [2.088839, 1.639678, 7.913335], [0.671779, 3.884329, 7.110298], [2.080034, 6.092035, 6.359387], [0.788079, 0.193135, 6.098712], [3.459658, 4.917698, 16.154448], [4.841822, 0.847495, 17.305027], [3.459658, 3.084831, 17.917223], [4.841984, 5.475945, 18.429291], [3.459658, -0.559215, 19.108342], [4.842874, 1.750283, 19.874641], [3.459658, 4.071893, 20.452428], [4.840568, 6.386737, 21.039629], [3.459658, 1.225608, 0.304857], [4.849115, 3.522852, 1.01203], [3.459658, 5.841641, 1.540876], [4.814765, 8.15858, 2.190364], [3.459658, 2.105204, 2.980976], [4.794055, 4.50858, 3.577607], [3.459658, 6.810592, 4.085554], [4.861087, 2.489576, 5.274657], [4.841365, 7.171723, 15.621629], [3.459658, 1.219637, 15.016155], [4.8408, 3.467971, 14.36166], [3.459658, 5.786791, 13.622357], [4.838969, -0.199184, 13.030681], [3.459658, 2.107776, 12.410121], [4.840727, 4.3883, 11.718707], [3.459658, 6.674266, 11.026427], [4.83382, 0.703171, 10.469361], [3.459658, 3.021221, 9.799032], [4.842242, 5.264242, 9.055895], [3.459658, 7.554619, 8.446289], [4.830477, 1.639678, 7.913335], [3.459658, 3.894112, 7.103649], [4.839282, 6.092035, 6.359387], [3.459658, 0.263862, 5.946816], [6.22447, 4.915761, 16.166437], [7.604824, 0.849217, 17.313184], [6.222236, 3.086038, 17.931676], [7.604824, 5.465234, 18.451157], [6.226616, -0.562271, 19.123914], [7.604824, 1.752823, 19.879075], [6.226065, 4.07652, 20.485], [7.604824, 6.385496, 21.082113], [6.228388, 1.22272, 0.319591], [7.604824, 3.527626, 1.049309], [6.223131, 5.853381, 1.597482], [7.604824, 8.169752, 2.239149], [6.201759, 2.080976, 2.965929], [7.604824, 4.527237, 4.088812], [6.169186, 6.965178, 4.100178], [7.604824, 2.149472, 5.318157], [7.604824, 7.171389, 15.634614], [6.222649, 1.220182, 15.025466], [7.604824, 3.465316, 14.372021], [6.221844, 5.780674, 13.641537], [7.604824, -0.203396, 13.052431], [6.220428, 2.102241, 12.425132], [7.604824, 4.376732, 11.735804], [6.222273, 6.664675, 11.075085], [7.604824, 0.698852, 10.503695], [6.221223, 3.004673, 9.813176], [7.604824, 5.252434, 9.097605], [6.204724, 7.554079, 8.560245], [7.604824, 1.594831, 7.955898], [6.247537, 3.884329, 7.110298], [7.604824, 6.243393, 6.518964], [6.131238, 0.193135, 6.098712]]}}, {"cell": "Σ9(221) tilt boundary with one Sr", "site": "in place of one Pd, 0.4 Å from site 5, with like sites only 2.76 Å apart, 13 neighbours at 2.78–3.43 Å and the next at 4.03", "energy_from_the_grain_eV": -0.585, "k_mesh": [4, 4, 2], "energy_eV": -667194.0270261982, "stress_GPa": [[-0.2182, -0.0, -0.0], [-0.0, -0.9679, -0.4089], [-0.0, -0.4089, -2.2501]], "total_site_moment_bohr_magnetons": 0.0, "start_made_by": "relaxation in the learned potential PET-OMat", "start_angstrom": {"symbols": ["Pd", "Pd", "Pd", "Pd", "Pd", "Pd", "Pd", "Pd", "Pd", "Pd", "Pd", "Pd", "Pd", "Pd", "Pd", "Pd", "Pd", "Pd", "Pd", "Pd", "Pd", "Pd", "Pd", "Pd", "Pd", "Pd", "Pd", "Pd", "Pd", "Pd", "Pd", "Pd", "Pd", "Pd", "Pd", "Pd", "Pd", "Pd", "Pd", "Pd", "Pd", "Pd", "Pd", "Pd", "Sr", "Pd", "Pd", "Pd", "Pd", "Pd", "Pd", "Pd", "Pd", "Pd", "Pd", "Pd", "Pd", "Pd", "Pd", "Pd", "Pd", "Pd", "Pd", "Pd", "Pd", "Pd", "Pd", "Pd", "Pd", "Pd", "Pd", "Pd", "Pd", "Pd", "Pd", "Pd", "Pd", "Pd", "Pd", "Pd", "Pd", "Pd", "Pd", "Pd", "Pd", "Pd", "Pd", "Pd", "Pd", "Pd", "Pd", "Pd", "Pd", "Pd", "Pd", "Pd"], "cell": [[8.290332, 0.0, 0.0], [0.0, 8.290332, 0.0], [0.0, -0.829033, 21.45435]], "positions": [[0.692577, 4.919947, 16.164927], [2.072399, 0.765178, 17.32581], [0.692497, 3.00223, 17.879879], [2.076469, 5.356011, 18.43539], [0.696476, -0.683486, 19.128234], [2.073854, 1.60946, 19.869955], [0.685684, 3.933725, 20.426431], [2.077023, 6.219731, 21.02271], [0.703215, 1.065746, 0.364627], [2.071061, 3.342254, 0.992824], [0.669328, 5.64531, 1.523384], [2.019447, 7.863691, 2.158343], [0.648779, 1.974855, 3.084014], [2.06026, 4.443345, 3.535879], [0.68853, 6.682281, 4.157393], [2.030195, 2.733937, 5.457514], [2.078894, 7.175986, 15.607082], [0.694327, 1.276932, 15.051562], [2.075913, 3.512741, 14.349719], [0.696205, 5.841964, 13.637469], [2.077302, -0.114006, 13.058484], [0.694315, 2.174334, 12.402651], [2.076073, 4.474567, 11.730653], [0.697258, 6.804856, 11.085351], [2.07572, 0.802661, 10.457939], [0.69128, 3.120162, 9.808244], [2.07635, 5.43265, 9.150757], [0.699225, 7.721926, 8.452867], [2.069774, 1.744607, 7.904831], [0.672221, 4.131671, 7.231009], [2.080657, 6.326895, 6.471155], [0.708653, 0.39609, 5.814762], [3.459658, 4.91338, 16.165742], [4.846917, 0.765178, 17.32581], [3.459658, 2.997778, 17.88196], [4.842848, 5.356011, 18.43539], [3.459658, -0.697386, 19.082681], [4.845462, 1.60946, 19.869955], [3.459658, 3.913369, 20.4381], [4.842294, 6.219731, 21.02271], [3.459658, 1.022775, 0.294074], [4.848255, 3.342254, 0.992824], [3.459658, 5.640777, 1.535399], [4.89987, 7.863691, 2.158343], [3.459658, 1.71514, 3.221285], [4.859056, 4.443345, 3.535879], [3.459658, 6.71915, 4.15626], [4.889121, 2.733937, 5.457514], [4.840422, 7.175986, 15.607082], [3.459658, 1.277412, 15.05569], [4.843403, 3.512741, 14.349719], [3.459658, 5.837418, 13.642563], [4.842014, -0.114006, 13.058484], [3.459658, 2.173495, 12.412435], [4.843243, 4.474567, 11.730653], [3.459658, 6.794733, 11.101891], [4.843597, 0.802661, 10.457939], [3.459658, 3.116451, 9.820801], [4.842966, 5.43265, 9.150757], [3.459658, 7.699886, 8.514381], [4.849542, 1.744607, 7.904831], [3.459658, 4.103345, 7.229074], [4.83866, 6.326895, 6.471155], [3.459658, 0.379073, 5.972641], [6.226739, 4.919947, 16.164927], [7.604824, 0.756923, 17.333359], [6.22682, 3.00223, 17.879879], [7.604824, 5.372513, 18.444704], [6.22284, -0.683486, 19.128234], [7.604824, 1.608901, 19.877998], [6.233633, 3.933725, 20.426431], [7.604824, 6.259937, 21.069757], [6.216101, 1.065746, 0.364627], [7.604824, 3.330568, 0.998765], [6.249988, 5.64531, 1.523384], [7.604824, 8.002245, 2.280103], [6.270538, 1.974855, 3.084014], [7.604824, 4.418591, 3.530354], [6.230786, 6.682281, 4.157393], [7.604824, 2.691517, 5.38128], [7.604824, 7.181576, 15.599042], [6.224989, 1.276932, 15.051562], [7.604824, 3.514621, 14.344978], [6.223111, 5.841964, 13.637469], [7.604824, -0.111652, 13.046601], [6.225001, 2.174334, 12.402651], [7.604824, 4.479929, 11.726295], [6.222058, 6.804856, 11.085351], [7.604824, 0.803994, 10.432272], [6.228037, 3.120162, 9.808244], [7.604824, 5.454398, 9.153579], [6.220091, 7.721926, 8.452867], [7.604824, 1.742083, 7.85764], [6.247096, 4.131671, 7.231009], [7.604824, 6.358049, 6.469689], [6.210664, 0.39609, 5.814762]]}, "relaxed_by_dft_angstrom": {"symbols": ["Pd", "Pd", "Pd", "Pd", "Pd", "Pd", "Pd", "Pd", "Pd", "Pd", "Pd", "Pd", "Pd", "Pd", "Pd", "Pd", "Pd", "Pd", "Pd", "Pd", "Pd", "Pd", "Pd", "Pd", "Pd", "Pd", "Pd", "Pd", "Pd", "Pd", "Pd", "Pd", "Pd", "Pd", "Pd", "Pd", "Pd", "Pd", "Pd", "Pd", "Pd", "Pd", "Pd", "Pd", "Sr", "Pd", "Pd", "Pd", "Pd", "Pd", "Pd", "Pd", "Pd", "Pd", "Pd", "Pd", "Pd", "Pd", "Pd", "Pd", "Pd", "Pd", "Pd", "Pd", "Pd", "Pd", "Pd", "Pd", "Pd", "Pd", "Pd", "Pd", "Pd", "Pd", "Pd", "Pd", "Pd", "Pd", "Pd", "Pd", "Pd", "Pd", "Pd", "Pd", "Pd", "Pd", "Pd", "Pd", "Pd", "Pd", "Pd", "Pd", "Pd", "Pd", "Pd", "Pd"], "cell": [[8.290332, 0.0, 0.0], [0.0, 8.290332, 0.0], [0.0, -0.829033, 21.45435]], "positions": [[0.694568, 4.921654, 16.164577], [2.073448, 0.745505, 17.331953], [0.693274, 2.992399, 17.870833], [2.077485, 5.347703, 18.436508], [0.696287, -0.689571, 19.137122], [2.075135, 1.61187, 19.872017], [0.686662, 3.92757, 20.425936], [2.078101, 6.21697, 21.029558], [0.700512, 1.06848, 0.357103], [2.073328, 3.347454, 0.998534], [0.672024, 5.656887, 1.526352], [2.018991, 7.885158, 2.167934], [0.652051, 1.98964, 3.078013], [2.069021, 4.450784, 3.534863], [0.686574, 6.69807, 4.154109], [2.034125, 2.728916, 5.449049], [2.078614, 7.17421, 15.593876], [0.694039, 1.273865, 15.058916], [2.075827, 3.511786, 14.352457], [0.695624, 5.842, 13.632497], [2.077548, -0.113239, 13.050925], [0.694743, 2.177618, 12.409489], [2.076953, 4.473992, 11.7333], [0.697195, 6.798864, 11.075697], [2.076832, 0.805932, 10.463837], [0.691978, 3.121709, 9.806407], [2.075749, 5.428169, 9.141594], [0.700282, 7.719653, 8.461108], [2.072024, 1.743378, 7.906489], [0.671938, 4.12601, 7.225134], [2.080009, 6.323396, 6.463163], [0.705677, 0.393028, 5.839933], [3.459658, 4.915943, 16.163752], [4.845868, 0.745505, 17.331953], [3.459658, 2.988908, 17.874261], [4.841831, 5.347703, 18.436508], [3.459658, -0.702067, 19.097482], [4.844181, 1.61187, 19.872017], [3.459658, 3.908842, 20.43922], [4.841215, 6.21697, 21.029558], [3.459658, 1.027764, 0.297987], [4.845988, 3.347454, 0.998534], [3.459658, 5.659842, 1.529978], [4.900325, 7.885158, 2.167934], [3.459658, 1.728833, 3.218273], [4.850295, 4.450784, 3.534863], [3.459658, 6.71965, 4.148475], [4.885191, 2.728916, 5.449049], [4.840702, 7.17421, 15.593876], [3.459658, 1.274491, 15.062536], [4.84349, 3.511786, 14.352457], [3.459658, 5.839321, 13.636153], [4.841768, -0.113239, 13.050925], [3.459658, 2.176581, 12.418683], [4.842363, 4.473992, 11.7333], [3.459658, 6.789063, 11.088958], [4.842484, 0.805932, 10.463837], [3.459658, 3.117029, 9.816927], [4.843567, 5.428169, 9.141594], [3.459658, 7.698396, 8.509646], [4.847292, 1.743378, 7.906489], [3.459658, 4.101592, 7.225633], [4.839308, 6.323396, 6.463163], [3.459658, 0.376558, 5.964635], [6.224748, 4.921654, 16.164577], [7.604824, 0.737624, 17.338366], [6.226042, 2.992399, 17.870833], [7.604824, 5.360664, 18.444467], [6.22303, -0.689571, 19.137122], [7.604824, 1.612274, 19.879291], [6.232655, 3.92757, 20.425936], [7.604824, 6.253578, 21.074401], [6.218804, 1.06848, 0.357103], [7.604824, 3.342533, 1.005212], [6.247292, 5.656887, 1.526352], [7.604824, 8.015463, 2.275857], [6.267265, 1.98964, 3.078013], [7.604824, 4.429612, 3.538041], [6.232742, 6.69807, 4.154109], [7.604824, 2.68337, 5.380098], [7.604824, 7.177829, 15.589209], [6.225277, 1.273865, 15.058916], [7.604824, 3.512969, 14.350324], [6.223692, 5.842, 13.632497], [7.604824, -0.111959, 13.040622], [6.224573, 2.177618, 12.409489], [7.604824, 4.478424, 11.729278], [6.222121, 6.798864, 11.075697], [7.604824, 0.809337, 10.443023], [6.227338, 3.121709, 9.806407], [7.604824, 5.448799, 9.145649], [6.219035, 7.719653, 8.461108], [7.604824, 1.740846, 7.865459], [6.247378, 4.12601, 7.225134], [7.604824, 6.355665, 6.464631], [6.21364, 0.393028, 5.839933]]}}, {"cell": "clean Σ5(100) twist boundary", "k_mesh": [4, 4, 2], "energy_eV": -698565.9906423743, "stress_GPa": [[2.1605, 0.0, -0.0], [0.0, 2.1605, -0.0], [-0.0, -0.0, -0.3227]], "total_site_moment_bohr_magnetons": 0.0, "start_made_by": "relaxation in the learned potential PET-OMat", "start_angstrom": {"symbols": ["Pd", "Pd", "Pd", "Pd", "Pd", "Pd", "Pd", "Pd", "Pd", "Pd", "Pd", "Pd", "Pd", "Pd", "Pd", "Pd", "Pd", "Pd", "Pd", "Pd", "Pd", "Pd", "Pd", "Pd", "Pd", "Pd", "Pd", "Pd", "Pd", "Pd", "Pd", "Pd", "Pd", "Pd", "Pd", "Pd", "Pd", "Pd", "Pd", "Pd", "Pd", "Pd", "Pd", "Pd", "Pd", "Pd", "Pd", "Pd", "Pd", "Pd", "Pd", "Pd", "Pd", "Pd", "Pd", "Pd", "Pd", "Pd", "Pd", "Pd", "Pd", "Pd", "Pd", "Pd", "Pd", "Pd", "Pd", "Pd", "Pd", "Pd", "Pd", "Pd", "Pd", "Pd", "Pd", "Pd", "Pd", "Pd", "Pd", "Pd", "Pd", "Pd", "Pd", "Pd", "Pd", "Pd", "Pd", "Pd", "Pd", "Pd", "Pd", "Pd", "Pd", "Pd", "Pd", "Pd", "Pd", "Pd", "Pd", "Pd"], "cell": [[8.290332, -2.763444, 0.0], [2.763444, 8.290332, 0.0], [0.0, 0.0, 20.149965]], "positions": [[8.56476, 2.975949, 16.29639], [3.108449, 2.921573, 16.29639], [2.983496, 5.668816, 16.29639], [0.290629, 0.087552, 16.29639], [8.57286, 0.150028, 16.052648], [9.954582, 4.295194, 18.255777], [4.441888, 4.322598, 18.193083], [7.218542, 1.517556, 18.193083], [1.636847, 1.545944, 18.193083], [1.650056, 4.267791, 18.193083], [0.291042, 0.158407, 0.010565], [8.57286, 0.150028, 0.010565], [8.564347, 2.905094, 0.010565], [3.037594, 2.921986, 0.010565], [3.054351, 5.668403, 0.010565], [1.636847, 1.545944, 1.978013], [1.650056, 4.267791, 1.978013], [9.954582, 4.295194, 1.915319], [4.441888, 4.322598, 1.978013], [7.218542, 1.517556, 1.978013], [3.108449, 2.921573, 3.874706], [2.983496, 5.668816, 3.874706], [5.817517, 2.850996, 3.874706], [8.57286, 0.150028, 4.118448], [8.56476, 2.975949, 3.874706], [8.25255, 2.039318, 13.949689], [2.171818, 3.233783, 13.949689], [9.954582, 4.295194, 14.193431], [6.683571, -0.170282, 13.949689], [0.602839, 1.024183, 13.949689], [1.945682, 5.154667, 12.052995], [4.146263, 3.435722, 12.052995], [6.331666, 1.813182, 12.052995], [8.57286, 0.150028, 11.990302], [8.050611, 4.013763, 12.052995], [6.626639, -0.1281, 10.085548], [0.560657, 0.967251, 10.085548], [8.294732, 2.09625, 10.085548], [2.22875, 3.191601, 10.085548], [9.954582, 4.295194, 10.085548], [8.57286, 0.150028, 8.180794], [2.523723, 1.250319, 8.118101], [1.945682, 5.154667, 8.118101], [4.146263, 3.435722, 8.118101], [6.331666, 1.813182, 8.118101], [2.171818, 3.233783, 6.221407], [9.954582, 4.295194, 5.977665], [6.683571, -0.170282, 6.221407], [0.602839, 1.024183, 6.221407], [8.25255, 2.039318, 6.221407], [3.037872, 0.212505, 16.29639], [8.635337, 5.685017, 16.29639], [5.74694, 0.141928, 16.29639], [5.817517, 2.850996, 16.29639], [5.809416, 5.676916, 16.052648], [4.427694, 1.53175, 18.255777], [7.205332, -1.20429, 18.193083], [4.455098, 7.044445, 18.193083], [7.163735, 4.309388, 18.193083], [4.4135, -1.259097, 18.193083], [5.81793, 2.921851, 0.010565], [5.809416, 5.676916, 0.010565], [3.037459, 0.14165, 0.010565], [8.564482, 5.68543, 0.010565], [5.817795, 0.141515, 0.010565], [7.163735, 4.309388, 1.978013], [4.4135, -1.259097, 1.978013], [4.427694, 1.53175, 1.915319], [7.205332, -1.20429, 1.978013], [4.455098, 7.044445, 1.978013], [8.635337, 5.685017, 3.874706], [5.74694, 0.141928, 3.874706], [0.290629, 0.087552, 3.874706], [5.809416, 5.676916, 4.118448], [3.037872, 0.212505, 3.874706], [2.725662, -0.724126, 13.949689], [7.698706, 5.997227, 13.949689], [4.427694, 1.53175, 14.193431], [3.920127, 5.356606, 13.949689], [6.129727, 3.787627, 13.949689], [4.709126, -0.372221, 12.052995], [6.909707, -2.091166, 12.052995], [3.568222, 7.34007, 12.052995], [5.809416, 5.676916, 11.990302], [2.523723, 1.250319, 12.052995], [3.863195, 5.398788, 10.085548], [6.087545, 3.730695, 10.085548], [2.767844, -0.667194, 10.085548], [7.755638, 5.955045, 10.085548], [4.427694, 1.53175, 10.085548], [5.809416, 5.676916, 8.180794], [8.050611, 4.013763, 8.118101], [4.709126, -0.372221, 8.118101], [6.909707, -2.091166, 8.118101], [3.568222, 7.34007, 8.118101], [7.698706, 5.997227, 6.221407], [4.427694, 1.53175, 5.977665], [3.920127, 5.356606, 6.221407], [6.129727, 3.787627, 6.221407], [2.725662, -0.724126, 6.221407]]}, "relaxed_by_dft_angstrom": {"symbols": ["Pd", "Pd", "Pd", "Pd", "Pd", "Pd", "Pd", "Pd", "Pd", "Pd", "Pd", "Pd", "Pd", "Pd", "Pd", "Pd", "Pd", "Pd", "Pd", "Pd", "Pd", "Pd", "Pd", "Pd", "Pd", "Pd", "Pd", "Pd", "Pd", "Pd", "Pd", "Pd", "Pd", "Pd", "Pd", "Pd", "Pd", "Pd", "Pd", "Pd", "Pd", "Pd", "Pd", "Pd", "Pd", "Pd", "Pd", "Pd", "Pd", "Pd", "Pd", "Pd", "Pd", "Pd", "Pd", "Pd", "Pd", "Pd", "Pd", "Pd", "Pd", "Pd", "Pd", "Pd", "Pd", "Pd", "Pd", "Pd", "Pd", "Pd", "Pd", "Pd", "Pd", "Pd", "Pd", "Pd", "Pd", "Pd", "Pd", "Pd", "Pd", "Pd", "Pd", "Pd", "Pd", "Pd", "Pd", "Pd", "Pd", "Pd", "Pd", "Pd", "Pd", "Pd", "Pd", "Pd", "Pd", "Pd", "Pd", "Pd"], "cell": [[8.290332, -2.763444, 0.0], [2.763444, 8.290332, 0.0], [0.0, 0.0, 20.149965]], "positions": [[8.561936, 2.984952, 16.293233], [3.117452, 2.924397, 16.293233], [2.974493, 5.665992, 16.293233], [0.293453, 0.078549, 16.293233], [8.57286, 0.150028, 16.050389], [9.954582, 4.295194, 18.257148], [4.439693, 4.324836, 18.194437], [7.22078, 1.519752, 18.194437], [1.634609, 1.543749, 18.194437], [1.652252, 4.265553, 18.194437], [0.287101, 0.160391, 0.010565], [8.57286, 0.150028, 0.010565], [8.568288, 2.90311, 0.010565], [3.03561, 2.918045, 0.010565], [3.056334, 5.672344, 0.010565], [1.634609, 1.543749, 1.976659], [1.652252, 4.265553, 1.976659], [9.954582, 4.295194, 1.913948], [4.439693, 4.324836, 1.976659], [7.22078, 1.519752, 1.976659], [3.117452, 2.924397, 3.877863], [2.974493, 5.665992, 3.877863], [5.820341, 2.841993, 3.877863], [8.57286, 0.150028, 4.120707], [8.561936, 2.984952, 3.877863], [8.244889, 2.03381, 13.952845], [2.16631, 3.241444, 13.952845], [9.954582, 4.295194, 14.19569], [6.689079, -0.177943, 13.952845], [0.6105, 1.029691, 13.952845], [1.948781, 5.15514, 12.051642], [4.143164, 3.435249, 12.051642], [6.331193, 1.816281, 12.051642], [8.57286, 0.150028, 11.988931], [8.051084, 4.010664, 12.051642], [6.627417, -0.123757, 10.085548], [0.556313, 0.968029, 10.085548], [8.299075, 2.095472, 10.085548], [2.227972, 3.187257, 10.085548], [9.954582, 4.295194, 10.085548], [8.57286, 0.150028, 8.182165], [2.524196, 1.24722, 8.119454], [1.948781, 5.15514, 8.119454], [4.143164, 3.435249, 8.119454], [6.331193, 1.816281, 8.119454], [2.16631, 3.241444, 6.21825], [9.954582, 4.295194, 5.975406], [6.689079, -0.177943, 6.21825], [0.6105, 1.029691, 6.21825], [8.244889, 2.03381, 6.21825], [3.035048, 0.221508, 16.293233], [8.64434, 5.687841, 16.293233], [5.737937, 0.139104, 16.293233], [5.820341, 2.841993, 16.293233], [5.809416, 5.676916, 16.050389], [4.427694, 1.53175, 18.257148], [7.203137, -1.202052, 18.194437], [4.457336, 7.04664, 18.194437], [7.161497, 4.307193, 18.194437], [4.415696, -1.261335, 18.194437], [5.813989, 2.923835, 0.010565], [5.809416, 5.676916, 0.010565], [3.0414, 0.139666, 0.010565], [8.562498, 5.681489, 0.010565], [5.819778, 0.145456, 0.010565], [7.161497, 4.307193, 1.976659], [4.415696, -1.261335, 1.976659], [4.427694, 1.53175, 1.913948], [7.203137, -1.202052, 1.976659], [4.457336, 7.04664, 1.976659], [8.64434, 5.687841, 3.877863], [5.737937, 0.139104, 3.877863], [0.293453, 0.078549, 3.877863], [5.809416, 5.676916, 4.120707], [3.035048, 0.221508, 3.877863], [2.718001, -0.729634, 13.952845], [7.693198, 6.004888, 13.952845], [4.427694, 1.53175, 14.19569], [3.925635, 5.348945, 13.952845], [6.137388, 3.793135, 13.952845], [4.712225, -0.371748, 12.051642], [6.906608, -2.091639, 12.051642], [3.567749, 7.343169, 12.051642], [5.809416, 5.676916, 11.988931], [2.524196, 1.24722, 12.051642], [3.863973, 5.403131, 10.085548], [6.083201, 3.731473, 10.085548], [2.772187, -0.667972, 10.085548], [7.75486, 5.950701, 10.085548], [4.427694, 1.53175, 10.085548], [5.809416, 5.676916, 8.182165], [8.051084, 4.010664, 8.119454], [4.712225, -0.371748, 8.119454], [6.906608, -2.091639, 8.119454], [3.567749, 7.343169, 8.119454], [7.693198, 6.004888, 6.21825], [4.427694, 1.53175, 5.975406], [3.925635, 5.348945, 6.21825], [6.137388, 3.793135, 6.21825], [2.718001, -0.729634, 6.21825]]}}, {"cell": "Σ5(100) twist boundary with one Sr", "site": "in place of one Pd, 0.0 Å from site 2, 12 neighbours at 2.93–2.97 Å and the next at 3.79", "energy_from_the_grain_eV": -1.025, "k_mesh": [4, 4, 2], "energy_eV": -695137.2761640723, "stress_GPa": [[0.7295, 0.0, -0.0], [0.0, 0.7295, -0.0], [-0.0, -0.0, -1.7913]], "total_site_moment_bohr_magnetons": 0.0, "start_made_by": "relaxation in the learned potential PET-OMat", "start_angstrom": {"symbols": ["Pd", "Pd", "Pd", "Pd", "Pd", "Pd", "Pd", "Pd", "Pd", "Pd", "Pd", "Pd", "Pd", "Pd", "Pd", "Pd", "Pd", "Pd", "Pd", "Pd", "Pd", "Pd", "Pd", "Pd", "Pd", "Pd", "Pd", "Pd", "Pd", "Pd", "Pd", "Pd", "Pd", "Pd", "Pd", "Pd", "Pd", "Pd", "Pd", "Pd", "Pd", "Pd", "Pd", "Pd", "Pd", "Pd", "Pd", "Pd", "Pd", "Pd", "Pd", "Pd", "Pd", "Pd", "Pd", "Pd", "Pd", "Pd", "Pd", "Pd", "Pd", "Pd", "Pd", "Pd", "Pd", "Pd", "Pd", "Pd", "Pd", "Pd", "Pd", "Pd", "Pd", "Pd", "Pd", "Pd", "Pd", "Sr", "Pd", "Pd", "Pd", "Pd", "Pd", "Pd", "Pd", "Pd", "Pd", "Pd", "Pd", "Pd", "Pd", "Pd", "Pd", "Pd", "Pd", "Pd", "Pd", "Pd", "Pd", "Pd"], "cell": [[8.290332, -2.763444, 0.0], [2.763444, 8.290332, 0.0], [0.0, 0.0, 20.149965]], "positions": [[8.5784, 2.984935, 16.322246], [3.051255, 2.969856, 16.363544], [2.978696, 5.685207, 16.322246], [0.278423, 0.085503, 16.322246], [8.573578, 0.153497, 16.091994], [9.9553, 4.298663, 18.297624], [4.438455, 4.331867, 18.234744], [7.22506, 1.525176, 18.234744], [1.631764, 1.545262, 18.234744], [1.635982, 4.29321, 18.255743], [0.294223, 0.158779, 0.051841], [8.573578, 0.153497, 0.044131], [8.5626, 2.911659, 0.051841], [3.039197, 2.915629, 0.031], [3.051971, 5.669407, 0.051841], [1.639485, 1.54697, 1.993494], [1.650591, 4.265126, 1.994897], [9.9553, 4.298663, 1.937764], [4.440162, 4.324146, 1.993494], [7.217339, 1.523468, 1.993494], [3.120853, 2.926898, 3.882639], [2.972262, 5.665663, 3.881681], [5.82009, 2.842778, 3.882639], [8.573578, 0.153497, 4.125449], [8.558856, 2.991369, 3.881681], [8.161402, 2.091499, 13.965245], [2.046018, 3.30825, 13.96063], [9.9553, 4.298663, 14.202745], [6.810805, -0.237812, 13.96063], [0.695421, 0.978939, 13.965245], [1.916867, 5.167325, 12.030003], [4.122014, 3.480617, 11.986371], [6.37381, 1.841616, 11.986371], [8.573578, 0.153497, 11.957323], [8.060518, 4.046764, 12.030003], [6.640419, -0.124148, 10.052275], [0.541632, 0.959403, 10.038691], [8.31519, 2.111035, 10.038691], [2.216404, 3.194585, 10.052275], [9.9553, 4.298663, 10.053588], [8.573578, 0.153497, 8.157787], [2.529276, 1.249872, 8.106468], [1.951211, 5.161387, 8.087148], [4.143065, 3.434354, 8.106468], [6.327547, 1.820565, 8.106468], [2.16847, 3.244366, 6.210694], [9.9553, 4.298663, 5.957118], [6.688353, -0.173928, 6.210694], [0.616091, 1.037747, 6.207843], [8.240732, 2.032691, 6.207843], [2.993774, 0.158062, 16.363544], [8.641572, 5.675563, 16.322246], [5.805568, 0.100582, 16.363544], [5.863049, 2.912376, 16.363544], [5.810134, 5.680385, 16.091994], [4.428412, 1.535219, 18.247345], [7.220841, -1.222772, 18.255743], [4.433865, 7.033121, 18.255743], [7.186402, 4.327649, 18.255743], [4.418369, -1.261429, 18.234744], [5.808821, 2.924433, 0.031], [5.810134, 5.680385, 0.044131], [3.048002, 0.146005, 0.031], [8.568296, 5.691363, 0.051841], [5.817625, 0.154809, 0.031], [7.158318, 4.31304, 1.994897], [4.416661, -1.253708, 1.993494], [4.428412, 1.535219, 1.929091], [7.206232, -1.194688, 1.994897], [4.461949, 7.04773, 1.994897], [8.648005, 5.695107, 3.881681], [5.73597, 0.14354, 3.882639], [0.297968, 0.079069, 3.881681], [5.810134, 5.680385, 4.125449], [3.036733, 0.22766, 3.882639], [2.655381, -0.847174, 13.96063], [7.748136, 6.09256, 13.965245], [4.428412, 1.535219, 14.21479], [3.872131, 5.26821, 13.965245], [6.201443, 3.917612, 13.96063], [4.734809, -0.410179, 11.986371], [6.939956, -2.096887, 12.030003], [3.559749, 7.314006, 12.030003], [5.810134, 5.680385, 11.957323], [2.483013, 1.228822, 11.986371], [3.852596, 5.421998, 10.038691], [6.087778, 3.747227, 10.052275], [2.769044, -0.676789, 10.052275], [7.767672, 5.938771, 10.038691], [4.428412, 1.535219, 10.086356], [5.810134, 5.680385, 8.157787], [8.05458, 4.01242, 8.087148], [4.713758, -0.363916, 8.106468], [6.905613, -2.090949, 8.087148], [3.565687, 7.34835, 8.087148], [7.689328, 6.01323, 6.207843], [4.428412, 1.535219, 5.970606], [3.930939, 5.34754, 6.207843], [6.137558, 3.79516, 6.210694], [2.719265, -0.724722, 6.210694]]}, "relaxed_by_dft_angstrom": {"symbols": ["Pd", "Pd", "Pd", "Pd", "Pd", "Pd", "Pd", "Pd", "Pd", "Pd", "Pd", "Pd", "Pd", "Pd", "Pd", "Pd", "Pd", "Pd", "Pd", "Pd", "Pd", "Pd", "Pd", "Pd", "Pd", "Pd", "Pd", "Pd", "Pd", "Pd", "Pd", "Pd", "Pd", "Pd", "Pd", "Pd", "Pd", "Pd", "Pd", "Pd", "Pd", "Pd", "Pd", "Pd", "Pd", "Pd", "Pd", "Pd", "Pd", "Pd", "Pd", "Pd", "Pd", "Pd", "Pd", "Pd", "Pd", "Pd", "Pd", "Pd", "Pd", "Pd", "Pd", "Pd", "Pd", "Pd", "Pd", "Pd", "Pd", "Pd", "Pd", "Pd", "Pd", "Pd", "Pd", "Pd", "Pd", "Sr", "Pd", "Pd", "Pd", "Pd", "Pd", "Pd", "Pd", "Pd", "Pd", "Pd", "Pd", "Pd", "Pd", "Pd", "Pd", "Pd", "Pd", "Pd", "Pd", "Pd", "Pd", "Pd"], "cell": [[8.290332, -2.763444, 0.0], [2.763444, 8.290332, 0.0], [0.0, 0.0, 20.149965]], "positions": [[8.578258, 2.976384, 16.318771], [3.052869, 2.960047, 16.367432], [2.987247, 5.685065, 16.318771], [0.278565, 0.094054, 16.318771], [8.573578, 0.153497, 16.092556], [9.9553, 4.298663, 18.290583], [4.440511, 4.333188, 18.235265], [7.226381, 1.52312, 18.235265], [1.630442, 1.547318, 18.235265], [1.638083, 4.293933, 18.253023], [0.293877, 0.157417, 0.050765], [8.573578, 0.153497, 0.045692], [8.562946, 2.91302, 0.050765], [3.038184, 2.918341, 0.030742], [3.05061, 5.669753, 0.050765], [1.64038, 1.546145, 1.992798], [1.648827, 4.266309, 1.995551], [9.9553, 4.298663, 1.9385], [4.439337, 4.32325, 1.992798], [7.216443, 1.524293, 1.992798], [3.119299, 2.924565, 3.882915], [2.971815, 5.664696, 3.882071], [5.817757, 2.844331, 3.882915], [8.573578, 0.153497, 4.123716], [8.557889, 2.991815, 3.882071], [8.173379, 2.086088, 13.959236], [2.064023, 3.303181, 13.965239], [9.9553, 4.298663, 14.201247], [6.792801, -0.232743, 13.965239], [0.683444, 0.984349, 13.959236], [1.915909, 5.166036, 12.0289], [4.123056, 3.480117, 11.985676], [6.37331, 1.840574, 11.985676], [8.573578, 0.153497, 11.961517], [8.059228, 4.047722, 12.0289], [6.641377, -0.124983, 10.052854], [0.544966, 0.960228, 10.040697], [8.311857, 2.11021, 10.040697], [2.215446, 3.195421, 10.052854], [9.9553, 4.298663, 10.051493], [8.573578, 0.153497, 8.157597], [2.52875, 1.250022, 8.107635], [1.950544, 5.161764, 8.086868], [4.143215, 3.434881, 8.107635], [6.328073, 1.820416, 8.107635], [2.168511, 3.243807, 6.212059], [9.9553, 4.298663, 5.957187], [6.688313, -0.173369, 6.212059], [0.614819, 1.038026, 6.207911], [8.242004, 2.032412, 6.207911], [3.003584, 0.159677, 16.367432], [8.633021, 5.675704, 16.318771], [5.803954, 0.110391, 16.367432], [5.853239, 2.910761, 16.367432], [5.810134, 5.680385, 16.092556], [4.428412, 1.535219, 18.260709], [7.21874, -1.223495, 18.253023], [4.433142, 7.035223, 18.253023], [7.187125, 4.325547, 18.253023], [4.416312, -1.262751, 18.235265], [5.811533, 2.925447, 0.030742], [5.810134, 5.680385, 0.045692], [3.04529, 0.144991, 0.030742], [8.569657, 5.691017, 0.050765], [5.818639, 0.152097, 0.030742], [7.159502, 4.314804, 1.995551], [4.417486, -1.252812, 1.992798], [4.428412, 1.535219, 1.927428], [7.207997, -1.195871, 1.995551], [4.460765, 7.045966, 1.995551], [8.648452, 5.696074, 3.882071], [5.737524, 0.145873, 3.882915], [0.298935, 0.078623, 3.882071], [5.810134, 5.680385, 4.123716], [3.039066, 0.226107, 3.882915], [2.66045, -0.82917, 13.965239], [7.742725, 6.080584, 13.959236], [4.428412, 1.535219, 14.207781], [3.877542, 5.280186, 13.959236], [6.196374, 3.899608, 13.965239], [4.733767, -0.409679, 11.985676], [6.940915, -2.095598, 12.0289], [3.561039, 7.313048, 12.0289], [5.810134, 5.680385, 11.961517], [2.483514, 1.229864, 11.985676], [3.85342, 5.418665, 10.040697], [6.088614, 3.748185, 10.052854], [2.768209, -0.677747, 10.052854], [7.766847, 5.942105, 10.040697], [4.428412, 1.535219, 10.083688], [5.810134, 5.680385, 8.157597], [8.054956, 4.013087, 8.086868], [4.713608, -0.364443, 8.107635], [6.906279, -2.091326, 8.086868], [3.565311, 7.347683, 8.086868], [7.689049, 6.011959, 6.207911], [4.428412, 1.535219, 5.97279], [3.931219, 5.348811, 6.207911], [6.137, 3.79512, 6.212059], [2.719823, -0.724682, 6.212059]]}}, {"cell": "Σ5(100) twist boundary with one Sr", "site": "in place of one Pd, 0.3 Å from site 1, with like sites only 2.55 Å apart, 11 neighbours at 2.67–3.15 Å and the next at 3.43", "energy_from_the_grain_eV": -0.777, "k_mesh": [4, 4, 2], "energy_eV": -695137.0227728387, "stress_GPa": [[0.6711, 0.1221, -0.5258], [0.1221, 0.6302, -0.1795], [-0.5258, -0.1795, -1.8653]], "total_site_moment_bohr_magnetons": 0.0, "start_made_by": "relaxation in the learned potential PET-OMat", "start_angstrom": {"symbols": ["Pd", "Pd", "Pd", "Pd", "Pd", "Pd", "Pd", "Pd", "Pd", "Pd", "Pd", "Pd", "Pd", "Pd", "Pd", "Pd", "Pd", "Pd", "Pd", "Pd", "Pd", "Pd", "Pd", "Pd", "Pd", "Pd", "Pd", "Pd", "Pd", "Pd", "Pd", "Pd", "Pd", "Pd", "Pd", "Pd", "Pd", "Pd", "Pd", "Pd", "Pd", "Pd", "Pd", "Pd", "Pd", "Pd", "Pd", "Pd", "Pd", "Pd", "Pd", "Sr", "Pd", "Pd", "Pd", "Pd", "Pd", "Pd", "Pd", "Pd", "Pd", "Pd", "Pd", "Pd", "Pd", "Pd", "Pd", "Pd", "Pd", "Pd", "Pd", "Pd", "Pd", "Pd", "Pd", "Pd", "Pd", "Pd", "Pd", "Pd", "Pd", "Pd", "Pd", "Pd", "Pd", "Pd", "Pd", "Pd", "Pd", "Pd", "Pd", "Pd", "Pd", "Pd", "Pd", "Pd", "Pd", "Pd", "Pd", "Pd"], "cell": [[8.290332, -2.763444, 0.0], [2.763444, 8.290332, 0.0], [0.0, 0.0, 20.149965]], "positions": [[8.674905, 2.872231, 16.344963], [3.268213, 2.990078, 16.256633], [3.022497, 5.712115, 16.312262], [0.680567, 0.038405, 16.291368], [8.682228, 0.063826, 16.075806], [10.117553, 4.335684, 18.279772], [4.5624, 4.393693, 18.244046], [7.365195, 1.609381, 18.305342], [1.825144, 1.586745, 18.211102], [1.802073, 4.286423, 18.240222], [0.44145, 0.213594, 0.040539], [8.740308, 0.20395, 0.068453], [8.722441, 2.973197, 0.05338], [3.176019, 2.977554, 0.060954], [3.204649, 5.719465, 0.064552], [1.771528, 1.606454, 2.0299], [1.792756, 4.317257, 2.01974], [10.079711, 4.362564, 1.943536], [4.579351, 4.374578, 2.015555], [7.361169, 1.583, 1.990962], [3.250693, 3.001379, 3.950615], [3.098303, 5.744495, 3.869876], [5.969832, 2.882464, 3.894111], [8.643125, 0.174423, 4.118041], [8.69665, 3.02478, 3.895121], [8.091463, 1.950547, 14.005373], [2.054938, 3.151373, 13.958321], [9.924872, 4.059414, 14.057285], [6.468484, -0.201833, 13.909573], [0.354805, 0.9932, 13.935807], [1.819371, 5.036332, 12.009206], [3.998763, 3.354229, 12.005968], [6.20885, 1.765936, 12.004753], [8.418732, 0.098029, 11.988312], [7.91941, 3.921997, 12.033787], [6.481437, -0.175265, 10.070424], [0.397385, 0.922508, 10.073424], [8.166677, 2.033143, 10.063598], [2.076111, 3.116008, 10.058585], [9.80703, 4.237449, 10.080001], [8.440052, 0.110942, 8.167988], [2.387226, 1.193568, 8.098325], [1.800368, 5.105301, 8.099885], [4.006627, 3.381632, 8.118691], [6.211395, 1.764529, 8.113536], [2.055407, 3.184263, 6.217289], [9.884221, 4.267321, 6.004501], [6.559975, -0.239915, 6.236687], [0.456624, 1.00711, 6.245517], [8.093744, 1.997173, 6.170264], [3.342967, 0.246494, 16.307768], [8.821978, 5.827073, 16.028366], [5.978844, 0.445843, 16.35606], [5.982956, 3.057518, 16.344834], [5.747724, 5.762269, 16.050306], [4.572073, 1.636563, 18.305984], [7.400033, -1.138096, 18.238113], [4.633353, 7.092966, 18.263348], [7.31604, 4.39746, 18.246646], [4.596781, -1.153564, 18.251441], [5.945326, 2.996772, 0.076035], [5.968454, 5.742493, 0.052957], [3.18531, 0.219153, 0.066978], [8.723415, 5.747358, 0.016771], [5.968093, 0.215408, 0.058043], [7.31101, 4.380207, 2.016823], [4.562485, -1.210545, 2.005517], [4.547797, 1.595426, 1.958316], [7.338302, -1.160208, 1.999615], [4.597887, 7.106997, 1.991728], [8.776882, 5.76821, 3.948173], [5.864307, 0.216564, 3.866355], [0.437525, 0.113492, 3.89463], [5.886134, 5.704009, 4.120508], [3.171052, 0.252843, 3.897273], [2.478832, -0.70535, 14.022825], [7.389047, 5.976202, 13.754447], [4.334488, 1.514771, 14.141772], [3.841198, 5.229371, 13.94341], [6.000227, 3.711417, 13.904279], [4.50915, -0.372851, 12.000833], [6.733359, -2.144377, 12.041197], [3.423761, 7.2881, 12.025397], [5.585132, 5.618346, 11.904876], [2.340108, 1.200348, 12.046275], [3.703893, 5.341768, 10.040667], [5.953132, 3.675302, 10.054212], [2.608465, -0.700444, 10.057693], [7.601831, 5.903723, 10.088155], [4.28057, 1.481849, 10.05402], [5.682272, 5.646129, 8.178269], [7.923712, 3.959504, 8.110545], [4.564488, -0.417943, 8.106782], [6.760089, -2.13857, 8.135676], [3.43249, 7.297958, 8.115486], [7.585096, 5.950353, 6.2233], [4.363514, 1.501952, 6.000251], [3.800524, 5.289343, 6.238848], [5.994173, 3.77438, 6.248897], [2.565449, -0.767028, 6.174521]]}, "relaxed_by_dft_angstrom": {"symbols": ["Pd", "Pd", "Pd", "Pd", "Pd", "Pd", "Pd", "Pd", "Pd", "Pd", "Pd", "Pd", "Pd", "Pd", "Pd", "Pd", "Pd", "Pd", "Pd", "Pd", "Pd", "Pd", "Pd", "Pd", "Pd", "Pd", "Pd", "Pd", "Pd", "Pd", "Pd", "Pd", "Pd", "Pd", "Pd", "Pd", "Pd", "Pd", "Pd", "Pd", "Pd", "Pd", "Pd", "Pd", "Pd", "Pd", "Pd", "Pd", "Pd", "Pd", "Pd", "Sr", "Pd", "Pd", "Pd", "Pd", "Pd", "Pd", "Pd", "Pd", "Pd", "Pd", "Pd", "Pd", "Pd", "Pd", "Pd", "Pd", "Pd", "Pd", "Pd", "Pd", "Pd", "Pd", "Pd", "Pd", "Pd", "Pd", "Pd", "Pd", "Pd", "Pd", "Pd", "Pd", "Pd", "Pd", "Pd", "Pd", "Pd", "Pd", "Pd", "Pd", "Pd", "Pd", "Pd", "Pd", "Pd", "Pd", "Pd", "Pd"], "cell": [[8.290332, -2.763444, 0.0], [2.763444, 8.290332, 0.0], [0.0, 0.0, 20.149965]], "positions": [[8.678536, 2.866234, 16.349112], [3.259442, 2.982403, 16.263701], [3.026301, 5.702697, 16.321262], [0.661256, 0.032276, 16.280395], [8.683452, 0.066295, 16.082687], [10.111237, 4.332712, 18.282768], [4.562656, 4.390931, 18.24412], [7.361132, 1.603738, 18.306001], [1.82279, 1.576899, 18.207968], [1.795995, 4.280995, 18.245647], [0.441673, 0.208401, 0.040973], [8.736065, 0.19885, 0.069219], [8.717274, 2.969663, 0.052516], [3.174049, 2.973176, 0.062448], [3.200606, 5.713596, 0.065601], [1.766857, 1.604995, 2.035296], [1.788565, 4.313077, 2.021151], [10.076552, 4.358451, 1.939687], [4.57767, 4.371687, 2.019444], [7.355901, 1.580261, 1.99057], [3.243903, 2.998238, 3.950839], [3.093031, 5.744718, 3.870123], [5.966027, 2.878436, 3.895845], [8.630267, 0.169958, 4.120804], [8.695844, 3.015231, 3.892394], [8.084701, 1.961983, 14.006584], [2.056215, 3.161568, 13.962468], [9.9124, 4.087794, 14.064217], [6.469905, -0.202158, 13.900567], [0.358713, 0.995274, 13.92715], [1.814073, 5.048315, 12.013823], [3.997687, 3.363972, 12.008396], [6.205997, 1.766925, 12.005085], [8.426329, 0.109453, 11.988325], [7.918617, 3.921284, 12.02697], [6.48305, -0.173599, 10.072855], [0.405204, 0.928662, 10.073066], [8.168021, 2.035638, 10.060159], [2.080215, 3.123178, 10.056732], [9.814282, 4.239093, 10.078642], [8.443906, 0.112298, 8.166936], [2.393308, 1.196484, 8.097339], [1.806542, 5.106241, 8.098185], [4.012449, 3.381233, 8.117959], [6.217195, 1.764834, 8.113122], [2.060989, 3.180512, 6.21795], [9.898128, 4.271613, 6.000718], [6.569248, -0.239969, 6.232618], [0.462146, 1.005855, 6.246987], [8.102993, 2.002355, 6.174973], [3.337815, 0.236515, 16.305624], [8.799516, 5.823808, 16.043513], [5.985897, 0.441593, 16.351352], [5.982381, 3.056563, 16.34691], [5.741272, 5.754977, 16.038374], [4.571056, 1.634194, 18.303262], [7.396627, -1.147651, 18.237139], [4.627824, 7.090166, 18.257863], [7.31327, 4.400156, 18.250096], [4.590859, -1.15148, 18.252149], [5.945234, 2.996107, 0.076025], [5.961295, 5.744867, 0.054508], [3.178928, 0.217597, 0.068018], [8.719113, 5.747658, 0.018706], [5.961464, 0.213853, 0.056024], [7.30778, 4.379625, 2.016749], [4.554503, -1.21027, 2.005591], [4.541736, 1.594764, 1.960338], [7.33291, -1.162902, 1.996186], [4.592307, 7.104404, 1.995639], [8.766291, 5.763077, 3.941139], [5.856248, 0.215615, 3.863657], [0.426411, 0.112341, 3.893221], [5.874937, 5.699511, 4.125562], [3.164143, 0.247264, 3.901046], [2.513832, -0.699826, 14.007761], [7.431332, 5.95305, 13.756834], [4.337786, 1.515711, 14.138267], [3.825755, 5.257326, 13.938048], [5.981398, 3.715279, 13.903057], [4.510603, -0.376186, 12.000314], [6.745181, -2.139429, 12.026396], [3.431694, 7.29229, 12.026931], [5.596476, 5.62271, 11.9152], [2.34495, 1.209184, 12.046083], [3.710476, 5.340995, 10.045081], [5.956237, 3.679601, 10.055338], [2.608687, -0.698405, 10.058018], [7.604581, 5.907889, 10.08582], [4.283587, 1.485255, 10.053685], [5.684302, 5.647093, 8.178029], [7.930387, 3.964211, 8.111184], [4.569122, -0.41645, 8.106022], [6.766419, -2.134916, 8.135793], [3.436537, 7.297285, 8.116805], [7.593707, 5.947844, 6.223935], [4.379568, 1.505375, 5.997278], [3.808548, 5.28844, 6.238085], [5.999849, 3.774214, 6.251894], [2.574234, -0.763963, 6.182225]]}}, {"cell": "Σ5(100) twist boundary with one Sr", "site": "in place of one Pd, 0.2 Å from site 4, 12 neighbours at 2.93–2.96 Å and the next at 3.77", "energy_from_the_grain_eV": -0.774, "k_mesh": [4, 4, 2], "energy_eV": -695137.0267390078, "stress_GPa": [[0.2655, 0.0, -0.0], [0.0, 0.2655, -0.0], [-0.0, -0.0, -1.7666]], "total_site_moment_bohr_magnetons": 0.0, "start_made_by": "relaxation in the learned potential PET-OMat", "start_angstrom": {"symbols": ["Pd", "Pd", "Pd", "Pd", "Pd", "Pd", "Pd", "Pd", "Pd", "Pd", "Pd", "Pd", "Pd", "Pd", "Pd", "Pd", "Pd", "Pd", "Pd", "Pd", "Pd", "Pd", "Pd", "Pd", "Pd", "Pd", "Pd", "Pd", "Pd", "Pd", "Pd", "Pd", "Pd", "Pd", "Pd", "Pd", "Pd", "Pd", "Pd", "Pd", "Pd", "Pd", "Pd", "Pd", "Pd", "Pd", "Pd", "Pd", "Pd", "Pd", "Pd", "Pd", "Pd", "Pd", "Pd", "Sr", "Pd", "Pd", "Pd", "Pd", "Pd", "Pd", "Pd", "Pd", "Pd", "Pd", "Pd", "Pd", "Pd", "Pd", "Pd", "Pd", "Pd", "Pd", "Pd", "Pd", "Pd", "Pd", "Pd", "Pd", "Pd", "Pd", "Pd", "Pd", "Pd", "Pd", "Pd", "Pd", "Pd", "Pd", "Pd", "Pd", "Pd", "Pd", "Pd", "Pd", "Pd", "Pd", "Pd", "Pd"], "cell": [[8.290332, -2.763444, 0.0], [2.763444, 8.290332, 0.0], [0.0, 0.0, 20.149965]], "positions": [[8.718049, 2.920415, 16.326867], [4.156469, 3.46639, 15.822257], [3.043217, 5.82486, 16.326867], [0.138773, 0.150027, 16.326867], [8.573577, 0.153499, 16.077524], [9.955299, 4.298665, 18.33091], [4.476298, 4.483616, 18.268649], [7.376806, 1.487334, 18.268649], [1.480016, 1.583109, 18.268649], [1.811346, 4.221375, 18.166436], [0.2657, 0.165166, 0.068464], [8.573577, 0.153499, 0.090791], [8.591122, 2.905277, 0.068464], [3.031053, 2.944116, 0.071792], [3.058354, 5.697932, 0.068464], [1.636383, 1.547378, 2.027415], [1.644621, 4.279279, 2.050529], [9.955299, 4.298665, 1.975068], [4.440567, 4.327249, 2.027415], [7.220439, 1.523065, 2.027415], [3.123053, 2.923518, 3.919213], [2.968393, 5.66224, 3.933053], [5.816708, 2.840579, 3.919213], [8.573577, 0.153499, 4.167288], [8.555429, 2.995239, 3.933053], [8.303797, 2.057181, 13.929578], [2.170998, 3.261515, 14.004937], [9.955299, 4.298665, 14.173354], [6.685824, -0.191072, 14.004937], [0.553025, 1.013262, 13.929578], [1.944995, 5.151637, 12.044389], [4.140917, 3.469926, 12.038568], [6.363116, 1.822716, 12.038568], [8.573577, 0.153499, 12.004299], [8.044827, 4.018637, 12.044389], [6.633157, -0.121232, 10.092928], [0.554934, 0.972154, 10.091325], [8.301887, 2.098289, 10.091325], [2.223665, 3.191674, 10.092928], [9.955299, 4.298665, 10.092247], [8.573577, 0.153499, 8.200684], [2.527842, 1.252031, 8.145607], [1.950717, 5.159149, 8.138762], [4.145221, 3.43579, 8.145607], [6.32898, 1.818411, 8.145607], [2.170141, 3.24739, 6.249809], [9.955299, 4.298665, 6.014131], [6.686681, -0.176947, 6.249809], [0.614487, 1.039719, 6.25437], [8.242335, 2.030724, 6.25437], [2.497242, 1.263279, 15.822257], [8.577049, 5.535915, 16.326867], [4.700353, -0.395947, 15.822257], [6.35958, 1.807163, 15.822257], [5.810133, 5.680387, 16.077524], [4.428411, 1.535221, 18.025072], [7.045476, -1.150933, 18.166436], [4.505701, 7.208488, 18.166436], [7.114565, 4.152286, 18.166436], [4.380524, -1.413174, 18.268649], [5.837305, 2.93258, 0.071792], [5.810133, 5.680387, 0.090791], [3.019517, 0.137863, 0.071792], [8.561911, 5.662843, 0.068464], [5.825768, 0.126327, 0.071792], [7.172469, 4.319011, 2.050529], [4.416255, -1.256807, 2.027415], [4.428411, 1.535221, 1.939985], [7.212201, -1.208837, 2.050529], [4.447797, 7.041763, 2.050529], [8.651873, 5.698535, 3.933053], [5.733769, 0.146924, 3.919213], [0.301393, 0.075204, 3.933053], [5.810133, 5.680387, 4.167288], [3.040114, 0.229863, 3.919213], [2.702117, -0.722192, 14.004937], [7.713815, 5.950167, 13.929578], [4.428411, 1.535221, 13.943852], [3.906452, 5.410608, 13.929578], [6.154705, 3.792634, 14.004937], [4.715905, -0.399484, 12.038568], [6.911827, -2.081194, 12.044389], [3.575439, 7.342137, 12.044389], [5.810133, 5.680387, 12.004299], [2.493706, 1.247727, 12.038568], [3.865343, 5.408698, 10.091325], [6.084864, 3.739967, 10.092928], [2.771957, -0.669524, 10.092928], [7.754923, 5.952076, 10.091325], [4.428411, 1.535221, 10.11105], [5.810133, 5.680387, 8.200684], [8.052339, 4.012916, 8.138762], [4.711601, -0.365348, 8.145607], [6.906105, -2.088707, 8.138762], [3.567927, 7.347859, 8.138762], [7.687357, 6.01163, 6.25437], [4.428411, 1.535221, 6.012873], [3.932909, 5.349145, 6.25437], [6.14058, 3.793492, 6.249809], [2.716242, -0.723049, 6.249809]]}, "relaxed_by_dft_angstrom": {"symbols": ["Pd", "Pd", "Pd", "Pd", "Pd", "Pd", "Pd", "Pd", "Pd", "Pd", "Pd", "Pd", "Pd", "Pd", "Pd", "Pd", "Pd", "Pd", "Pd", "Pd", "Pd", "Pd", "Pd", "Pd", "Pd", "Pd", "Pd", "Pd", "Pd", "Pd", "Pd", "Pd", "Pd", "Pd", "Pd", "Pd", "Pd", "Pd", "Pd", "Pd", "Pd", "Pd", "Pd", "Pd", "Pd", "Pd", "Pd", "Pd", "Pd", "Pd", "Pd", "Pd", "Pd", "Pd", "Pd", "Sr", "Pd", "Pd", "Pd", "Pd", "Pd", "Pd", "Pd", "Pd", "Pd", "Pd", "Pd", "Pd", "Pd", "Pd", "Pd", "Pd", "Pd", "Pd", "Pd", "Pd", "Pd", "Pd", "Pd", "Pd", "Pd", "Pd", "Pd", "Pd", "Pd", "Pd", "Pd", "Pd", "Pd", "Pd", "Pd", "Pd", "Pd", "Pd", "Pd", "Pd", "Pd", "Pd", "Pd", "Pd"], "cell": [[8.290332, -2.763444, 0.0], [2.763444, 8.290332, 0.0], [0.0, 0.0, 20.149965]], "positions": [[8.717481, 2.912438, 16.325212], [4.162589, 3.455219, 15.829133], [3.051194, 5.824291, 16.325212], [0.139341, 0.158004, 16.325212], [8.573577, 0.153499, 16.078179], [9.955299, 4.298665, 18.331115], [4.484867, 4.476207, 18.269751], [7.369397, 1.478766, 18.269751], [1.487425, 1.591677, 18.269751], [1.805538, 4.236053, 18.171133], [0.265687, 0.168852, 0.071995], [8.573577, 0.153499, 0.09656], [8.591135, 2.901591, 0.071995], [3.035355, 2.945993, 0.073349], [3.062041, 5.697946, 0.071995], [1.637298, 1.547519, 2.028099], [1.644556, 4.278639, 2.053103], [9.955299, 4.298665, 1.979715], [4.440709, 4.326334, 2.028099], [7.219524, 1.522923, 2.028099], [3.119245, 2.920911, 3.917484], [2.966932, 5.662053, 3.935118], [5.8141, 2.844388, 3.917484], [8.573577, 0.153499, 4.16631], [8.555243, 2.9967, 3.935118], [8.304788, 2.053354, 13.919392], [2.18353, 3.257452, 14.001866], [9.955299, 4.298665, 14.17539], [6.673292, -0.18701, 14.001866], [0.552034, 1.017089, 13.919392], [1.943332, 5.152429, 12.047111], [4.144766, 3.47063, 12.032154], [6.363819, 1.818866, 12.032154], [8.573577, 0.153499, 12.001352], [8.045618, 4.0203, 12.047111], [6.63329, -0.124824, 10.089426], [0.555632, 0.971758, 10.093228], [8.30119, 2.098685, 10.093228], [2.223532, 3.195266, 10.089426], [9.955299, 4.298665, 10.092876], [8.573577, 0.153499, 8.199463], [2.526834, 1.252675, 8.143834], [1.948324, 5.159003, 8.139396], [4.145865, 3.436799, 8.143834], [6.329988, 1.817767, 8.143834], [2.170679, 3.247329, 6.249738], [9.955299, 4.298665, 6.017305], [6.686143, -0.176886, 6.249738], [0.612952, 1.039499, 6.25465], [8.24387, 2.030943, 6.25465], [2.508413, 1.269399, 15.829133], [8.569072, 5.536484, 16.325212], [4.694233, -0.384776, 15.829133], [6.348409, 1.801043, 15.829133], [5.810133, 5.680387, 16.078179], [4.428411, 1.535221, 18.027968], [7.051284, -1.165611, 18.171133], [4.491023, 7.202681, 18.171133], [7.129243, 4.158094, 18.171133], [4.371955, -1.405764, 18.269751], [5.839182, 2.928277, 0.073349], [5.810133, 5.680387, 0.09656], [3.01764, 0.142166, 0.073349], [8.558225, 5.662829, 0.071995], [5.821467, 0.12445, 0.073349], [7.171829, 4.319076, 2.053103], [4.416113, -1.255892, 2.028099], [4.428411, 1.535221, 1.9436], [7.212266, -1.208197, 2.053103], [4.448437, 7.041698, 2.053103], [8.653334, 5.698721, 3.935118], [5.737577, 0.149532, 3.917484], [0.301579, 0.073742, 3.935118], [5.810133, 5.680387, 4.16631], [3.042722, 0.226055, 3.917484], [2.70618, -0.70966, 14.001866], [7.709988, 5.949176, 13.919392], [4.428411, 1.535221, 13.92679], [3.910278, 5.411599, 13.919392], [6.150642, 3.780102, 14.001866], [4.712056, -0.400187, 12.032154], [6.91349, -2.081986, 12.047111], [3.574647, 7.340474, 12.047111], [5.810133, 5.680387, 12.001352], [2.493003, 1.251576, 12.032154], [3.864947, 5.408, 10.093228], [6.088456, 3.7401, 10.089426], [2.768366, -0.669658, 10.089426], [7.755319, 5.952775, 10.093228], [4.428411, 1.535221, 10.107369], [5.810133, 5.680387, 8.199463], [8.052192, 4.015309, 8.139396], [4.710957, -0.366356, 8.143834], [6.908498, -2.08856, 8.139396], [3.568074, 7.345466, 8.139396], [7.687577, 6.010094, 6.25465], [4.428411, 1.535221, 6.01296], [3.932689, 5.35068, 6.25465], [6.140518, 3.792953, 6.249738], [2.716304, -0.72251, 6.249738]]}}], "run_times": ["r²SCAN equation of state in the DFT code (1 atoms): 6 s on 16 vCPUs (AMD EPYC).", "vibrations with the learned potential PET-OMat (108 atoms): 68 s on 16 vCPUs (Intel Xeon).", "search for sites, and vibrations, with the learned potential PET-OMat, 4 runs (88 to 108 atoms): 121 to 321 s each on 16 vCPUs (AMD EPYC).", "r²SCAN relaxation, 15 runs (88 to 108 atoms): 31 to 907 s each on 16 vCPUs (AMD EPYC, Intel Xeon).", "search for the boundary's structure with the learned potential PET-OMat, 3 runs (88 to 100 atoms): 54 to 67 s each on 16 vCPUs (AMD EPYC, Intel Xeon)."]}